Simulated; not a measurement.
{"material": "Mn in Ti at 400 K", "family": "solutes at the grain boundaries of liners, plugs and other chip metals", "design": {"metal": "Ti", "solute": "Mn", "kelvin": 400}, "subject": "A solute's segregation to high-angle grain boundaries of a metal", "method": "The DFT code: r²SCAN with PAW at 420 eV and Gaussian smearing of 0.2 eV, extrapolated to none, with spin where the host is Co, and a starting spin on solutes that may keep one. One solute lies in a crystal of 96 to 128 atoms, or at one of three high-angle boundaries in a periodic bicrystal of 80 to 112. The learned potential PET-OMat (or PET-MAD, for Ti, and for O and F in Co, Mo and W) picks up to four sites at each, and DFT relaxes them. The boundaries' widths, the harmonic vibrations and the thermal expansion come from such a potential. White and Coghlan's isotherm combines the sites. Each energy is corrected, from DFT's stress, for the strain that the cell would release if the grain could swell or the boundary widen. The boundary's stiffness is the potential's.", "check_against_measurements": {"summary": "No usable free energy of one solute was found measured in any of these metals, so the checks are on others. On fourteen pairs in Cu, Ni, Al, Pt and Nb, the change between two solutes was 0.28 eV off, against 0.46 for predicting no change, and on ten in Fe it was 0.55 against 0.35, mostly since P and S were 1.1 and 0.7 eV too strong, with nearly every large change in the right direction. The measured values were about 0.6 of ours, so the error grows with the strength. Four pairs in hcp metals were checked, which is too few for a verdict. Ca and Y in Mg (−0.37 and −0.25 eV) were near the −0.32 and −0.27 that we derived from single boundaries' profiles (Mouhib 2024, whose own value from the peak is about −0.16, and Robson 2016). Co and Cr in Zr were too strong by 1.2 and 0.5 eV, against tracer diffusion's −0.07 and 0 (Corvalán Moya 2007), and the cause is unchecked. In an as-grown Ru film, which needn't be at equilibrium, one impurity that segregates in our calculation wasn't enriched at the boundaries (Wang and co-workers). Nothing checks the deepest site or the added volume, and the clean boundaries' energies, which the reports print, failed a check against hot metals, by threefold in W and Mo.", "properties": {"free energy of segregation to the boundaries": {"bar": "unchecked", "least_change_taken_as_resolved": "0.7 eV"}}, "failed": {"a clean boundary's energy": "an error in a change of 0.60 in the logarithm, against a bar of 0.30 and 0.50 for predicting no change"}}, "limits": "Three ordered boundaries stand for a polycrystal's. The sites fill independently, so solutes neither attract nor repel one another, beyond their own images 5 to 10 Å away. Whether the solute would dissolve or precipitate isn't tested. A site is set aside if the boundary rebuilds around it and stays so without the solute. In the small cell one grain can slide about 1 Å towards a solute. Such sites are kept, and their number is rough. A solute with no preference comes out near −0.05 eV, since the sites that are counted can make several monolayers. The boundaries in Ti, hcp Co and Au include twins or other boundaries of low energy, since some that are more general rebuild in the potential. r²SCAN in the DFT code gives hcp Co a fault of −75 mJ/m², against a measured 27 (Korner 1983), and magnetises Pd, which is held nonmagnetic here. The causes are unchecked. A solute with spin starts from one state in each cell, and no lower one is sought. In test cells of non-magnetic metals, of which only Cu's had a grain boundary, other starts lowered none by more than 0.13 eV, except Co in Au (0.7 eV). At the twist boundaries of Ti and hcp Co, the k-mesh lacks some of the cell's symmetry along its long axis, which the DFT code may warn of. The effect wasn't measured.", "values": [{"property": "volume that one dissolved atom adds", "value": -2.572, "unit": "Å³"}, {"property": "free energy of segregation to the boundaries", "value": -0.153, "unit": "eV"}, {"property": "segregation energy at the deepest site that was calculated", "value": -0.25, "unit": "eV"}], "free_energy_of_segregation_eV_by_kelvin": {"400": -0.153, "500": -0.156, "600": -0.16, "700": -0.163, "800": -0.168, "900": -0.173}, "report": "Ti is hcp here, with a = 2.935 Å, c = 4.637 Å and a bulk modulus of 118 GPa.\nIn the grain, Mn (in place of one Ti, 12 neighbours at 2.85–2.93 Å and the next at 4.13, +3.7 µB) changes the volume by -2.57 Å³, or -15% of one Ti atom's. The learned potential PET-MAD relaxed that cell, and r²SCAN relaxed it further.\nThe energy to move one Mn from the grain to each site, without vibrations, so that a negative one attracts it. The learned potential PET-MAD picked and first relaxed these sites, and r²SCAN in the DFT code relaxed them further wherever its forces asked for that. A site's number names a place in that clean boundary, and is the same for every solute in this metal. Its count can take in other sites that are nearly alike.\n  Σ13(31-40) tilt, clean 0.84 J/m² at 0 K:\n    -0.25 eV, counted as 2.0 sites/nm² (in place of one Ti, 0.1 Å from site 8, 3 neighbours at 2.29–2.62 Å and the next at 2.79, +2.8 µB)\n    -0.17 eV, counted as 4.1 sites/nm² (in place of one Ti, 0.1 Å from site 2, 3 neighbours at 2.25–2.55 Å and the next at 2.79, +2.6 µB)\n    -0.11 eV, counted as 2.0 sites/nm² (in place of one Ti, 0.1 Å from site 1, 3 neighbours at 2.24–2.57 Å and the next at 2.82, +2.5 µB)\n    +0.19 eV, counted as 2.0 sites/nm² (interstitial, 8 neighbours at 2.37–2.85 Å and the next at 3.18, +1.2 µB)\n  (10-11) twin, clean 0.12 J/m² at 0 K:\n    +0.05 eV, counted as 6.4 sites/nm² (in place of one Ti, 0.6 Å from site 2, with like sites only 2.94 Å apart, 8 neighbours at 2.52–2.60 Å and the next at 3.29)\n    +0.57 eV, counted as 6.4 sites/nm² (in place of one Ti, 0.4 Å from site 5, with like sites only 2.82 Å apart, 8 neighbours at 2.50–2.81 Å and the next at 3.19)\n    +0.58 eV, counted as 6.4 sites/nm² (in place of one Ti, 0.5 Å from site 6, with like sites only 2.94 Å apart, 8 neighbours at 2.45–2.84 Å and the next at 3.17)\n    Sites set aside, since the metal stayed rebuilt in the potential once the solute was gone: 1.\n  Σ7(0001) twist, clean 0.39 J/m² at 0 K:\n    -0.15 eV, counted as 7.7 sites/nm² (in place of one Ti, 0.1 Å from site 3, with like sites only 2.95 Å apart, 12 neighbours at 2.70–3.14 Å and the next at 3.89, +3.6 µB)\n    -0.13 eV, counted as 11.5 sites/nm² (in place of one Ti, 0.1 Å from site 2, with like sites only 2.93 Å apart, 12 neighbours at 2.66–3.23 Å and the next at 3.80, +3.6 µB)\n    -0.10 eV, counted as 3.8 sites/nm² (in place of one Ti, 0.2 Å from site 3, with like sites only 2.95 Å apart, 12 neighbours at 2.73–3.18 Å and the next at 3.81, +3.7 µB)\n    +0.62 eV, counted as 3.8 sites/nm² (interstitial, 6 neighbours at 2.33–2.34 Å and the next at 3.36)\nTo the three boundaries together, at 400 K and a quarter of a monolayer, the free energy of segregation is -0.15 eV. It would be -0.13 without the vibrations and thermal expansion, which are the learned potential's, on the structures that it relaxed.", "cells": [{"cell": "clean grain", "k_mesh": [5, 5, 4], "energy_eV": -240419.26746947475, "stress_GPa": [[-0.0823, -0.0, 0.0], [-0.0, -0.0823, 0.0], [0.0, 0.0, -0.0944]], "total_site_moment_bohr_magnetons": 0.0, "start_made_by": "the ideal lattice", "start_angstrom": {"symbols": ["Ti", "Ti", "Ti", "Ti", "Ti", "Ti", "Ti", "Ti", "Ti", "Ti", "Ti", "Ti", "Ti", "Ti", "Ti", "Ti", "Ti", "Ti", "Ti", "Ti", "Ti", "Ti", "Ti", "Ti", "Ti", "Ti", "Ti", "Ti", "Ti", "Ti", "Ti", "Ti", "Ti", "Ti", "Ti", "Ti", "Ti", "Ti", "Ti", "Ti", "Ti", "Ti", "Ti", "Ti", "Ti", "Ti", "Ti", "Ti", "Ti", "Ti", "Ti", "Ti", "Ti", "Ti", "Ti", "Ti", "Ti", "Ti", "Ti", "Ti", "Ti", "Ti", "Ti", "Ti", "Ti", "Ti", "Ti", "Ti", "Ti", "Ti", "Ti", "Ti", "Ti", "Ti", "Ti", "Ti", "Ti", "Ti", "Ti", "Ti", "Ti", "Ti", "Ti", "Ti", "Ti", "Ti", "Ti", "Ti", "Ti", "Ti", "Ti", "Ti", "Ti", "Ti", "Ti", "Ti"], "cell": [[11.7404, 0.0, 0.0], [-5.8702, 10.167485, 0.0], [0.0, 0.0, 13.9107]], "positions": [[0.0, 0.0, 0.0], [0.0, 1.694581, 2.31845], [0.0, 0.0, 4.6369], [0.0, 1.694581, 6.95535], [0.0, 0.0, 9.2738], [0.0, 1.694581, 11.59225], [-1.46755, 2.541871, 0.0], [-1.46755, 4.236452, 2.31845], [-1.46755, 2.541871, 4.6369], [-1.46755, 4.236452, 6.95535], [-1.46755, 2.541871, 9.2738], [-1.46755, 4.236452, 11.59225], [-2.9351, 5.083742, 0.0], [-2.9351, 6.778323, 2.31845], [-2.9351, 5.083742, 4.6369], [-2.9351, 6.778323, 6.95535], [-2.9351, 5.083742, 9.2738], [-2.9351, 6.778323, 11.59225], [-4.40265, 7.625613, 0.0], [-4.40265, 9.320194, 2.31845], [-4.40265, 7.625613, 4.6369], [-4.40265, 9.320194, 6.95535], [-4.40265, 7.625613, 9.2738], [-4.40265, 9.320194, 11.59225], [2.9351, 0.0, 0.0], [2.9351, 1.694581, 2.31845], [2.9351, 0.0, 4.6369], [2.9351, 1.694581, 6.95535], [2.9351, 0.0, 9.2738], [2.9351, 1.694581, 11.59225], [1.46755, 2.541871, 0.0], [1.46755, 4.236452, 2.31845], [1.46755, 2.541871, 4.6369], [1.46755, 4.236452, 6.95535], [1.46755, 2.541871, 9.2738], [1.46755, 4.236452, 11.59225], [0.0, 5.083742, 0.0], [0.0, 6.778323, 2.31845], [0.0, 5.083742, 4.6369], [0.0, 6.778323, 6.95535], [0.0, 5.083742, 9.2738], [0.0, 6.778323, 11.59225], [-1.46755, 7.625613, 0.0], [-1.46755, 9.320194, 2.31845], [-1.46755, 7.625613, 4.6369], [-1.46755, 9.320194, 6.95535], [-1.46755, 7.625613, 9.2738], [-1.46755, 9.320194, 11.59225], [5.8702, 0.0, 0.0], [5.8702, 1.694581, 2.31845], [5.8702, 0.0, 4.6369], [5.8702, 1.694581, 6.95535], [5.8702, 0.0, 9.2738], [5.8702, 1.694581, 11.59225], [4.40265, 2.541871, 0.0], [4.40265, 4.236452, 2.31845], [4.40265, 2.541871, 4.6369], [4.40265, 4.236452, 6.95535], [4.40265, 2.541871, 9.2738], [4.40265, 4.236452, 11.59225], [2.9351, 5.083742, 0.0], [2.9351, 6.778323, 2.31845], [2.9351, 5.083742, 4.6369], [2.9351, 6.778323, 6.95535], [2.9351, 5.083742, 9.2738], [2.9351, 6.778323, 11.59225], [1.46755, 7.625613, 0.0], [1.46755, 9.320194, 2.31845], [1.46755, 7.625613, 4.6369], [1.46755, 9.320194, 6.95535], [1.46755, 7.625613, 9.2738], [1.46755, 9.320194, 11.59225], [8.8053, 0.0, 0.0], [8.8053, 1.694581, 2.31845], [8.8053, 0.0, 4.6369], [8.8053, 1.694581, 6.95535], [8.8053, 0.0, 9.2738], [8.8053, 1.694581, 11.59225], [7.33775, 2.541871, 0.0], [7.33775, 4.236452, 2.31845], [7.33775, 2.541871, 4.6369], [7.33775, 4.236452, 6.95535], [7.33775, 2.541871, 9.2738], [7.33775, 4.236452, 11.59225], [5.8702, 5.083742, 0.0], [5.8702, 6.778323, 2.31845], [5.8702, 5.083742, 4.6369], [5.8702, 6.778323, 6.95535], [5.8702, 5.083742, 9.2738], [5.8702, 6.778323, 11.59225], [4.40265, 7.625613, 0.0], [4.40265, 9.320194, 2.31845], [4.40265, 7.625613, 4.6369], [4.40265, 9.320194, 6.95535], [4.40265, 7.625613, 9.2738], [4.40265, 9.320194, 11.59225]]}, "relaxed_by_dft_angstrom": {"symbols": ["Ti", "Ti", "Ti", "Ti", "Ti", "Ti", "Ti", "Ti", "Ti", "Ti", "Ti", "Ti", "Ti", "Ti", "Ti", "Ti", "Ti", "Ti", "Ti", "Ti", "Ti", "Ti", "Ti", "Ti", "Ti", "Ti", "Ti", "Ti", "Ti", "Ti", "Ti", "Ti", "Ti", "Ti", "Ti", "Ti", "Ti", "Ti", "Ti", "Ti", "Ti", "Ti", "Ti", "Ti", "Ti", "Ti", "Ti", "Ti", "Ti", "Ti", "Ti", "Ti", "Ti", "Ti", "Ti", "Ti", "Ti", "Ti", "Ti", "Ti", "Ti", "Ti", "Ti", "Ti", "Ti", "Ti", "Ti", "Ti", "Ti", "Ti", "Ti", "Ti", "Ti", "Ti", "Ti", "Ti", "Ti", "Ti", "Ti", "Ti", "Ti", "Ti", "Ti", "Ti", "Ti", "Ti", "Ti", "Ti", "Ti", "Ti", "Ti", "Ti", "Ti", "Ti", "Ti", "Ti"], "cell": [[11.7404, 0.0, 0.0], [-5.8702, 10.167485, 0.0], [0.0, 0.0, 13.9107]], "positions": [[-0.0, -0.0, -0.0], [0.0, 1.694581, 2.31845], [-0.0, -0.0, 4.6369], [0.0, 1.694581, 6.95535], [-0.0, -0.0, 9.2738], [0.0, 1.694581, 11.59225], [-1.46755, 2.541871, -0.0], [-1.46755, 4.236452, 2.31845], [-1.46755, 2.541871, 4.6369], [-1.46755, 4.236452, 6.95535], [-1.46755, 2.541871, 9.2738], [-1.46755, 4.236452, 11.59225], [-2.9351, 5.083742, -0.0], [-2.9351, 6.778323, 2.31845], [-2.9351, 5.083742, 4.6369], [-2.9351, 6.778323, 6.95535], [-2.9351, 5.083742, 9.2738], [-2.9351, 6.778323, 11.59225], [-4.40265, 7.625613, -0.0], [-4.40265, 9.320194, 2.31845], [-4.40265, 7.625613, 4.6369], [-4.40265, 9.320194, 6.95535], [-4.40265, 7.625613, 9.2738], [-4.40265, 9.320194, 11.59225], [2.9351, -0.0, -0.0], [2.9351, 1.694581, 2.31845], [2.9351, -0.0, 4.6369], [2.9351, 1.694581, 6.95535], [2.9351, -0.0, 9.2738], [2.9351, 1.694581, 11.59225], [1.46755, 2.541871, -0.0], [1.46755, 4.236452, 2.31845], [1.46755, 2.541871, 4.6369], [1.46755, 4.236452, 6.95535], [1.46755, 2.541871, 9.2738], [1.46755, 4.236452, 11.59225], [-0.0, 5.083742, -0.0], [-0.0, 6.778323, 2.31845], [-0.0, 5.083742, 4.6369], [-0.0, 6.778323, 6.95535], [-0.0, 5.083742, 9.2738], [-0.0, 6.778323, 11.59225], [-1.46755, 7.625613, -0.0], [-1.46755, 9.320194, 2.31845], [-1.46755, 7.625613, 4.6369], [-1.46755, 9.320194, 6.95535], [-1.46755, 7.625613, 9.2738], [-1.46755, 9.320194, 11.59225], [5.8702, -0.0, -0.0], [5.8702, 1.694581, 2.31845], [5.8702, -0.0, 4.6369], [5.8702, 1.694581, 6.95535], [5.8702, -0.0, 9.2738], [5.8702, 1.694581, 11.59225], [4.40265, 2.541871, -0.0], [4.40265, 4.236452, 2.31845], [4.40265, 2.541871, 4.6369], [4.40265, 4.236452, 6.95535], [4.40265, 2.541871, 9.2738], [4.40265, 4.236452, 11.59225], [2.9351, 5.083742, -0.0], [2.9351, 6.778323, 2.31845], [2.9351, 5.083742, 4.6369], [2.9351, 6.778323, 6.95535], [2.9351, 5.083742, 9.2738], [2.9351, 6.778323, 11.59225], [1.46755, 7.625613, -0.0], [1.46755, 9.320194, 2.31845], [1.46755, 7.625613, 4.6369], [1.46755, 9.320194, 6.95535], [1.46755, 7.625613, 9.2738], [1.46755, 9.320194, 11.59225], [8.8053, -0.0, -0.0], [8.8053, 1.694581, 2.31845], [8.8053, -0.0, 4.6369], [8.8053, 1.694581, 6.95535], [8.8053, -0.0, 9.2738], [8.8053, 1.694581, 11.59225], [7.33775, 2.541871, -0.0], [7.33775, 4.236452, 2.31845], [7.33775, 2.541871, 4.6369], [7.33775, 4.236452, 6.95535], [7.33775, 2.541871, 9.2738], [7.33775, 4.236452, 11.59225], [5.8702, 5.083742, -0.0], [5.8702, 6.778323, 2.31845], [5.8702, 5.083742, 4.6369], [5.8702, 6.778323, 6.95535], [5.8702, 5.083742, 9.2738], [5.8702, 6.778323, 11.59225], [4.40265, 7.625613, -0.0], [4.40265, 9.320194, 2.31845], [4.40265, 7.625613, 4.6369], [4.40265, 9.320194, 6.95535], [4.40265, 7.625613, 9.2738], [4.40265, 9.320194, 11.59225]]}}, {"cell": "grain with one Mn", "site": "in place of one Ti, 12 neighbours at 2.85–2.93 Å and the next at 4.13, +3.7 µB", "energy_from_the_grain_eV": 0.0, "dft_version": "0.2.0", "k_mesh": [5, 5, 4], "energy_eV": -241818.81904731167, "stress_GPa": [[0.107, -0.0087, -0.0], [-0.0087, 0.117, -0.0], [-0.0, -0.0, 0.063]], "total_site_moment_bohr_magnetons": 3.69, "start_made_by": "relaxation in the learned potential PET-MAD", "start_angstrom": {"symbols": ["Mn", "Ti", "Ti", "Ti", "Ti", "Ti", "Ti", "Ti", "Ti", "Ti", "Ti", "Ti", "Ti", "Ti", "Ti", "Ti", "Ti", "Ti", "Ti", "Ti", "Ti", "Ti", "Ti", "Ti", "Ti", "Ti", "Ti", "Ti", "Ti", "Ti", "Ti", "Ti", "Ti", "Ti", "Ti", "Ti", "Ti", "Ti", "Ti", "Ti", "Ti", "Ti", "Ti", "Ti", "Ti", "Ti", "Ti", "Ti", "Ti", "Ti", "Ti", "Ti", "Ti", "Ti", "Ti", "Ti", "Ti", "Ti", "Ti", "Ti", "Ti", "Ti", "Ti", "Ti", "Ti", "Ti", "Ti", "Ti", "Ti", "Ti", "Ti", "Ti", "Ti", "Ti", "Ti", "Ti", "Ti", "Ti", "Ti", "Ti", "Ti", "Ti", "Ti", "Ti", "Ti", "Ti", "Ti", "Ti", "Ti", "Ti", "Ti", "Ti", "Ti", "Ti", "Ti", "Ti"], "cell": [[11.7404, 0.0, 0.0], [-5.8702, 10.167485, 0.0], [0.0, 0.0, 13.9107]], "positions": [[0.40511, 0.237243, 0.004884], [-0.134745, 1.575208, 2.153153], [-0.000392, 0.003126, 4.611195], [-0.045206, 1.684463, 6.960234], [-0.000392, 0.003126, 9.309272], [-0.134745, 1.575208, 11.767314], [-1.534443, 2.708102, 0.004884], [-1.416924, 4.279315, 2.338448], [-1.477351, 2.555134, 4.626729], [-1.473782, 4.249707, 6.960234], [-1.477351, 2.555134, 9.293738], [-1.416924, 4.279315, 11.582019], [-2.894165, 5.110729, 0.004884], [-2.87557, 6.805764, 2.338448], [-2.969061, 5.067488, 4.628581], [-2.92964, 6.771328, 6.960234], [-2.969061, 5.067488, 9.291886], [-2.87557, 6.805764, 11.582019], [-4.295039, 7.489596, 0.004884], [-4.576305, 9.268217, 2.153153], [-4.398968, 7.615523, 4.626729], [-4.436919, 9.291132, 6.960234], [-4.398968, 7.615523, 9.293738], [-4.576305, 9.268217, 11.767314], [2.948478, -0.031346, 0.004884], [2.811498, 1.626572, 2.283724], [2.89176, -0.050575, 4.609296], [2.862039, 1.655751, 6.960234], [2.89176, -0.050575, 9.311171], [2.811498, 1.626572, 11.636743], [1.44419, 2.574158, 0.004884], [1.451611, 4.228778, 2.321203], [1.399178, 2.534654, 4.609296], [1.453114, 4.202582, 6.960234], [1.399178, 2.534654, 9.311171], [1.451611, 4.228778, 11.599264], [0.062564, 5.169714, 0.004884], [0.088806, 6.832948, 2.305932], [-0.000681, 5.116834, 4.6452], [0.028195, 6.797954, 6.960234], [-0.000681, 5.116834, 9.275268], [0.088806, 6.832948, 11.614535], [-1.364718, 7.641838, 0.004884], [-1.485069, 9.315256, 2.321203], [-1.442136, 7.613506, 4.6452], [-1.507004, 9.329656, 6.960234], [-1.442136, 7.613506, 9.275268], [-1.485069, 9.315256, 11.599264], [5.932382, 0.016383, 0.004884], [5.792863, 1.693752, 2.331313], [5.857349, -0.017264, 4.631492], [5.833245, 1.692649, 6.960234], [5.857349, -0.017264, 9.288975], [5.792863, 1.693752, 11.589154], [4.365675, 2.523876, 0.004884], [4.360361, 4.174919, 2.331313], [4.309776, 2.491603, 4.639523], [4.379597, 4.210443, 6.960234], [4.309776, 2.491603, 9.280945], [4.360361, 4.174919, 11.589154], [2.977476, 5.134431, 0.004884], [3.018247, 6.776912, 2.285634], [2.91082, 5.086273, 4.631492], [2.924936, 6.758887, 6.960234], [2.91082, 5.086273, 9.288975], [3.018247, 6.776912, 11.634833], [1.659986, 7.740069, 0.004884], [1.504998, 9.397936, 2.285634], [1.521682, 7.660219, 4.613723], [1.442733, 9.326139, 6.960234], [1.521682, 7.660219, 9.306744], [1.504998, 9.397936, 11.634833], [9.274427, 0.170443, 0.004884], [8.753636, 1.756543, 2.33397], [8.787464, 0.030842, 4.650528], [8.776192, 1.716536, 6.960234], [8.787464, 0.030842, 9.269939], [8.753636, 1.756543, 11.586497], [7.309182, 2.471349, 0.004884], [7.343367, 4.243048, 2.279777], [7.279158, 2.546881, 4.641707], [7.329267, 4.234907, 6.960234], [7.279158, 2.546881, 9.27876], [7.343367, 4.243048, 11.64069], [5.791938, 5.099291, 0.004884], [5.895126, 6.707628, 2.33397], [5.842339, 5.035523, 4.641707], [5.871756, 6.747166, 6.960234], [5.842339, 5.035523, 9.27876], [5.895126, 6.707628, 11.586497], [4.781918, 7.951697, 0.004884], [4.3754, 9.307814, 2.417829], [4.417539, 7.599775, 4.650528], [4.372685, 9.306247, 6.960234], [4.417539, 7.599775, 9.269939], [4.3754, 9.307814, 11.502638]]}, "relaxed_by_dft_angstrom": {"symbols": ["Mn", "Ti", "Ti", "Ti", "Ti", "Ti", "Ti", "Ti", "Ti", "Ti", "Ti", "Ti", "Ti", "Ti", "Ti", "Ti", "Ti", "Ti", "Ti", "Ti", "Ti", "Ti", "Ti", "Ti", "Ti", "Ti", "Ti", "Ti", "Ti", "Ti", "Ti", "Ti", "Ti", "Ti", "Ti", "Ti", "Ti", "Ti", "Ti", "Ti", "Ti", "Ti", "Ti", "Ti", "Ti", "Ti", "Ti", "Ti", "Ti", "Ti", "Ti", "Ti", "Ti", "Ti", "Ti", "Ti", "Ti", "Ti", "Ti", "Ti", "Ti", "Ti", "Ti", "Ti", "Ti", "Ti", "Ti", "Ti", "Ti", "Ti", "Ti", "Ti", "Ti", "Ti", "Ti", "Ti", "Ti", "Ti", "Ti", "Ti", "Ti", "Ti", "Ti", "Ti", "Ti", "Ti", "Ti", "Ti", "Ti", "Ti", "Ti", "Ti", "Ti", "Ti", "Ti", "Ti"], "cell": [[11.7404, 0.0, 0.0], [-5.8702, 10.167485, 0.0], [0.0, 0.0, 13.9107]], "positions": [[0.006498, 0.007104, 0.004884], [0.001951, 1.681532, 2.308379], [0.001177, 0.004032, 4.610515], [-0.000137, 1.693999, 6.960234], [0.001177, 0.004032, 9.309952], [0.001951, 1.681532, 11.612088], [-1.485161, 2.522751, 0.004884], [-1.464001, 4.237987, 2.320668], [-1.460403, 2.54431, 4.639399], [-1.466904, 4.239664, 6.960234], [-1.460403, 2.54431, 9.281069], [-1.464001, 4.237987, 11.5998], [-2.937469, 5.085727, 0.004884], [-2.934899, 6.785658, 2.320668], [-2.936838, 5.086092, 4.638202], [-2.934898, 6.782305, 6.960234], [-2.936838, 5.086092, 9.282265], [-2.934899, 6.785658, 11.5998], [-4.430918, 7.624951, 0.004884], [-4.415879, 9.333437, 2.308379], [-4.399868, 7.635612, 4.639399], [-4.406125, 9.325395, 6.960234], [-4.399868, 7.635612, 9.281069], [-4.415879, 9.333437, 11.612088], [2.925805, 0.033613, 0.004884], [2.953992, 1.70884, 2.340646], [2.931499, -0.002398, 4.639338], [2.930936, 1.695529, 6.960234], [2.931499, -0.002398, 9.281129], [2.953992, 1.70884, 11.579821], [1.489109, 2.522044, 0.004884], [1.466109, 4.23814, 2.318948], [1.460769, 2.54498, 4.639338], [1.467638, 4.240704, 6.960234], [1.460769, 2.54498, 9.281129], [1.466109, 4.23814, 11.601519], [-5.6e-05, 5.074479, 0.004884], [0.002415, 6.78307, 2.312905], [-0.000438, 5.09119, 4.639161], [-0.000273, 6.781518, 6.960234], [-0.000438, 5.09119, 9.281307], [0.002415, 6.78307, 11.607563], [-1.478504, 7.635226, 0.004884], [-1.469712, 9.323131, 2.318948], [-1.464222, 7.626539, 4.639161], [-1.466726, 9.323173, 6.960234], [-1.464222, 7.626539, 9.281307], [-1.469712, 9.323131, 11.601519], [5.874416, 0.005981, 0.004884], [5.869564, 1.702852, 2.325642], [5.871018, 0.003809, 4.636293], [5.869963, 1.693806, 6.960234], [5.871018, 0.003809, 9.284174], [5.869564, 1.702852, 11.594825], [4.406224, 2.547287, 0.004884], [4.406592, 4.236794, 2.325642], [4.404472, 2.546275, 4.649411], [4.398958, 4.241662, 6.960234], [4.404472, 2.546275, 9.271056], [4.406592, 4.236794, 11.594825], [2.939485, 5.089432, 0.004884], [2.939362, 6.78902, 2.319605], [2.935904, 5.087575, 4.636293], [2.935632, 6.78187, 6.960234], [2.935904, 5.087575, 9.284174], [2.939362, 6.78902, 11.600862], [1.479869, 7.636078, 0.004884], [1.476042, 9.323566, 2.319605], [1.464167, 7.627013, 4.640199], [1.467984, 9.323911, 6.960234], [1.464167, 7.627013, 9.280268], [1.476042, 9.323566, 11.600862], [8.815001, 0.032527, 0.004884], [8.790068, 1.708749, 2.340083], [8.811773, -0.002376, 4.639169], [8.808291, 1.696353, 6.960234], [8.811773, -0.002376, 9.281299], [8.790068, 1.708749, 11.580385], [7.338592, 2.544173, 0.004884], [7.333474, 4.237335, 2.325861], [7.33607, 2.5457, 4.648396], [7.339034, 4.240546, 6.960234], [7.33607, 2.5457, 9.272071], [7.333474, 4.237335, 11.594606], [5.869711, 5.08835, 0.004884], [5.871951, 6.763076, 2.340083], [5.869773, 5.085402, 4.648396], [5.870327, 6.785056, 6.960234], [5.869773, 5.085402, 9.272071], [5.871951, 6.763076, 11.580385], [4.432767, 7.622779, 0.004884], [4.423286, 9.335461, 2.307498], [4.400925, 7.637436, 4.639169], [4.406468, 9.325751, 6.960234], [4.400925, 7.637436, 9.281299], [4.423286, 9.335461, 11.61297]]}}, {"cell": "clean Σ13(31-40) tilt boundary", "k_mesh": [4, 3, 2], "energy_eV": -280478.9120762817, "stress_GPa": [[-3.136, -0.0759, -0.1435], [-0.0759, -0.3206, -0.0244], [-0.1435, -0.0244, -0.8672]], "total_site_moment_bohr_magnetons": 0.0, "start_made_by": "relaxation in the learned potential PET-MAD", "start_angstrom": {"symbols": ["Ti", "Ti", "Ti", "Ti", "Ti", "Ti", "Ti", "Ti", "Ti", "Ti", "Ti", "Ti", "Ti", "Ti", "Ti", "Ti", "Ti", "Ti", "Ti", "Ti", "Ti", "Ti", "Ti", "Ti", "Ti", "Ti", "Ti", "Ti", "Ti", "Ti", "Ti", "Ti", "Ti", "Ti", "Ti", "Ti", "Ti", "Ti", "Ti", "Ti", "Ti", "Ti", "Ti", "Ti", "Ti", "Ti", "Ti", "Ti", "Ti", "Ti", "Ti", "Ti", "Ti", "Ti", "Ti", "Ti", "Ti", "Ti", "Ti", "Ti", "Ti", "Ti", "Ti", "Ti", "Ti", "Ti", "Ti", "Ti", "Ti", "Ti", "Ti", "Ti", "Ti", "Ti", "Ti", "Ti", "Ti", "Ti", "Ti", "Ti", "Ti", "Ti", "Ti", "Ti", "Ti", "Ti", "Ti", "Ti", "Ti", "Ti", "Ti", "Ti", "Ti", "Ti", "Ti", "Ti", "Ti", "Ti", "Ti", "Ti", "Ti", "Ti", "Ti", "Ti", "Ti", "Ti", "Ti", "Ti", "Ti", "Ti", "Ti", "Ti"], "cell": [[9.2738, 0.0, 0.0], [0.0, 10.582654, 0.0], [2.086605, -4.938572, 19.524311]], "positions": [[8.28454, 0.054344, 15.128377], [10.50137, 6.194177, 14.885966], [7.538523, 2.852863, 15.818952], [10.363365, -1.494287, 15.483573], [8.005874, 5.680644, 16.382661], [10.213457, 1.228113, 16.4364], [7.984972, -2.030272, 17.153544], [10.044853, 4.093215, 16.814181], [7.900077, 0.761094, 18.014877], [10.309619, -3.689929, 17.655989], [7.80404, 3.67524, 18.53224], [10.24223, -0.876169, 18.376243], [7.956606, -4.107916, 19.294708], [10.191912, 2.090138, 19.084585], [1.199149, 3.616692, 0.462917], [3.434455, 9.814746, 0.252795], [1.148831, 6.582999, 1.17126], [3.587021, 2.03159, 1.015263], [1.081442, 9.396759, 1.891513], [3.490984, 4.945736, 1.532626], [1.346208, 1.613615, 2.733321], [3.40609, 7.737102, 2.393959], [1.177604, 4.478717, 3.111103], [3.385187, 0.026186, 3.164842], [1.027696, 7.201117, 4.06393], [3.852539, 2.853967, 3.72855], [0.889691, -0.487348, 4.661536], [3.106521, 5.652486, 4.419126], [9.22433, 2.667513, 14.161333], [3.19349, -2.632634, 14.402546], [8.777668, 5.357126, 13.477312], [1.925109, 0.89383, 13.749151], [9.54044, -2.452385, 12.815077], [2.073404, 3.833525, 13.125368], [9.078475, 0.382243, 12.218897], [2.203842, 6.518549, 12.106542], [9.113709, 3.333952, 11.418415], [2.378839, -1.214925, 11.834881], [9.151986, 6.068601, 10.530876], [2.144233, 1.670867, 11.042547], [9.231581, -1.655996, 10.125378], [2.240914, 4.457767, 10.149531], [9.150147, 1.249063, 9.397972], [2.15948, 7.362826, 9.422124], [9.246828, 4.035963, 8.504955], [2.239075, -0.361771, 9.016626], [9.012222, 6.921755, 7.712621], [2.277352, 2.372878, 8.129088], [9.187219, -0.811719, 7.44096], [2.312587, 5.324586, 7.328606], [9.317657, 1.873305, 6.422135], [1.850622, 8.159215, 6.732426], [9.465952, 4.813, 5.798351], [2.613393, 0.349703, 6.07019], [8.197571, 8.339464, 5.144956], [2.166732, 3.039317, 5.38617], [3.64764, 0.054344, 15.128377], [5.86447, 6.194177, 14.885966], [2.901623, 2.852863, 15.818952], [5.726465, -1.494287, 15.483573], [3.368974, 5.680644, 16.382661], [5.576557, 1.228113, 16.4364], [3.348072, -2.030272, 17.153544], [5.407953, 4.093215, 16.814181], [3.263177, 0.761094, 18.014877], [5.672719, -3.689929, 17.655989], [3.16714, 3.67524, 18.53224], [5.60533, -0.876169, 18.376243], [3.319706, -4.107916, 19.294708], [5.555012, 2.090138, 19.084585], [5.836049, 3.616692, 0.462917], [8.071355, 9.814746, 0.252795], [5.785731, 6.582999, 1.17126], [8.223921, 2.03159, 1.015263], [5.718342, 9.396759, 1.891513], [8.127884, 4.945736, 1.532626], [5.983108, 1.613615, 2.733321], [8.04299, 7.737102, 2.393959], [5.814504, 4.478717, 3.111103], [8.022087, 0.026186, 3.164842], [5.664596, 7.201117, 4.06393], [8.489439, 2.853967, 3.72855], [5.526591, -0.487348, 4.661536], [7.743421, 5.652486, 4.419126], [4.58743, 2.667513, 14.161333], [7.83039, -2.632634, 14.402546], [4.140768, 5.357126, 13.477312], [6.562009, 0.89383, 13.749151], [4.90354, -2.452385, 12.815077], [6.710304, 3.833525, 13.125368], [4.441575, 0.382243, 12.218897], [6.840742, 6.518549, 12.106542], [4.476809, 3.333952, 11.418415], [7.015739, -1.214925, 11.834881], [4.515086, 6.068601, 10.530876], [6.781133, 1.670867, 11.042547], [4.594681, -1.655996, 10.125378], [6.877814, 4.457767, 10.149531], [4.513247, 1.249063, 9.397972], [6.79638, 7.362826, 9.422124], [4.609928, 4.035963, 8.504955], [6.875975, -0.361771, 9.016626], [4.375322, 6.921755, 7.712621], [6.914252, 2.372878, 8.129088], [4.550319, -0.811719, 7.44096], [6.949487, 5.324586, 7.328606], [4.680757, 1.873305, 6.422135], [6.487522, 8.159215, 6.732426], [4.829052, 4.813, 5.798351], [7.250293, 0.349703, 6.07019], [3.560671, 8.339464, 5.144956], [6.803632, 3.039317, 5.38617]]}, "relaxed_by_dft_angstrom": {"symbols": ["Ti", "Ti", "Ti", "Ti", "Ti", "Ti", "Ti", "Ti", "Ti", "Ti", "Ti", "Ti", "Ti", "Ti", "Ti", "Ti", "Ti", "Ti", "Ti", "Ti", "Ti", "Ti", "Ti", "Ti", "Ti", "Ti", "Ti", "Ti", "Ti", "Ti", "Ti", "Ti", "Ti", "Ti", "Ti", "Ti", "Ti", "Ti", "Ti", "Ti", "Ti", "Ti", "Ti", "Ti", "Ti", "Ti", "Ti", "Ti", "Ti", "Ti", "Ti", "Ti", "Ti", "Ti", "Ti", "Ti", "Ti", "Ti", "Ti", "Ti", "Ti", "Ti", "Ti", "Ti", "Ti", "Ti", "Ti", "Ti", "Ti", "Ti", "Ti", "Ti", "Ti", "Ti", "Ti", "Ti", "Ti", "Ti", "Ti", "Ti", "Ti", "Ti", "Ti", "Ti", "Ti", "Ti", "Ti", "Ti", "Ti", "Ti", "Ti", "Ti", "Ti", "Ti", "Ti", "Ti", "Ti", "Ti", "Ti", "Ti", "Ti", "Ti", "Ti", "Ti", "Ti", "Ti", "Ti", "Ti", "Ti", "Ti", "Ti", "Ti"], "cell": [[9.2738, 0.0, 0.0], [0.0, 10.582654, 0.0], [2.086605, -4.938572, 19.524311]], "positions": [[8.266245, -0.003844, 15.125327], [10.488684, 6.119645, 14.911225], [7.601742, 2.863128, 15.837667], [10.343627, -1.551484, 15.533203], [7.991599, 5.681297, 16.443662], [10.244124, 1.194685, 16.413109], [7.950306, -2.040427, 17.19225], [10.093816, 4.073308, 16.882448], [7.910004, 0.767075, 17.980974], [10.285554, -3.683872, 17.661337], [7.833141, 3.657098, 18.557568], [10.222191, -0.878294, 18.394464], [7.947344, -4.088056, 19.29952], [10.214422, 2.043683, 19.083473], [1.176639, 3.663147, 0.464029], [3.443718, 9.794886, 0.247982], [1.16887, 6.585124, 1.153038], [3.55792, 2.049732, 0.989935], [1.105507, 9.390702, 1.886165], [3.481057, 4.939755, 1.566528], [1.297245, 1.633522, 2.665054], [3.440755, 7.747257, 2.355253], [1.146937, 4.512145, 3.134393], [3.399462, 0.025533, 3.103841], [1.047434, 7.258314, 4.0143], [3.789319, 2.843702, 3.709835], [0.902377, -0.412815, 4.636277], [3.124816, 5.710673, 4.422176], [9.23041, 2.62554, 14.116963], [3.206888, -2.692462, 14.452464], [8.82481, 5.311663, 13.444288], [1.936064, 0.812288, 13.72427], [9.512648, -2.419723, 12.813399], [2.11737, 3.764682, 13.100728], [9.10428, 0.410212, 12.159538], [2.169004, 6.491472, 12.125931], [9.143169, 3.333716, 11.389454], [2.366476, -1.235673, 11.780823], [9.128286, 6.096689, 10.534258], [2.159727, 1.670412, 11.020416], [9.245279, -1.649528, 10.119512], [2.241889, 4.450624, 10.15898], [9.149172, 1.256206, 9.388523], [2.145783, 7.356358, 9.427991], [9.231334, 4.036418, 8.527087], [2.262776, -0.389859, 9.013244], [9.024585, 6.942502, 7.76668], [2.247892, 2.373114, 8.158049], [9.222057, -0.784643, 7.421572], [2.286781, 5.296618, 7.387965], [9.273691, 1.942148, 6.446775], [1.878413, 8.126553, 6.734103], [9.454997, 4.894541, 5.823233], [2.566251, 0.395167, 6.103214], [8.184173, 8.399292, 5.095038], [2.160651, 3.08129, 5.43054], [3.629345, -0.003844, 15.125327], [5.851784, 6.119645, 14.911225], [2.964842, 2.863128, 15.837667], [5.706727, -1.551484, 15.533203], [3.354699, 5.681297, 16.443662], [5.607224, 1.194685, 16.413109], [3.313406, -2.040427, 17.19225], [5.456916, 4.073308, 16.882448], [3.273104, 0.767075, 17.980974], [5.648654, -3.683872, 17.661337], [3.196241, 3.657098, 18.557568], [5.585291, -0.878294, 18.394464], [3.310444, -4.088056, 19.29952], [5.577522, 2.043683, 19.083473], [5.813539, 3.663147, 0.464029], [8.080618, 9.794886, 0.247982], [5.80577, 6.585124, 1.153038], [8.19482, 2.049732, 0.989935], [5.742407, 9.390702, 1.886165], [8.117957, 4.939755, 1.566528], [5.934145, 1.633522, 2.665054], [8.077655, 7.747257, 2.355253], [5.783837, 4.512145, 3.134393], [8.036362, 0.025533, 3.103841], [5.684334, 7.258314, 4.0143], [8.426219, 2.843702, 3.709835], [5.539277, -0.412815, 4.636277], [7.761716, 5.710673, 4.422176], [4.59351, 2.62554, 14.116963], [7.843788, -2.692462, 14.452464], [4.18791, 5.311663, 13.444288], [6.572964, 0.812288, 13.72427], [4.875748, -2.419723, 12.813399], [6.75427, 3.764682, 13.100728], [4.46738, 0.410212, 12.159538], [6.805904, 6.491472, 12.125931], [4.506269, 3.333716, 11.389454], [7.003376, -1.235673, 11.780823], [4.491386, 6.096689, 10.534258], [6.796627, 1.670412, 11.020416], [4.608379, -1.649528, 10.119512], [6.878789, 4.450624, 10.15898], [4.512272, 1.256206, 9.388523], [6.782683, 7.356358, 9.427991], [4.594434, 4.036418, 8.527087], [6.899676, -0.389859, 9.013244], [4.387685, 6.942502, 7.76668], [6.884792, 2.373114, 8.158049], [4.585157, -0.784643, 7.421572], [6.923681, 5.296618, 7.387965], [4.636791, 1.942148, 6.446775], [6.515313, 8.126553, 6.734103], [4.818097, 4.894541, 5.823233], [7.203151, 0.395167, 6.103214], [3.547273, 8.399292, 5.095038], [6.797551, 3.08129, 5.43054]]}}, {"cell": "Σ13(31-40) tilt boundary with one Mn", "site": "in place of one Ti, 0.1 Å from site 8, 3 neighbours at 2.29–2.62 Å and the next at 2.79, +2.8 µB", "energy_from_the_grain_eV": -0.25, "dft_version": "0.2.0", "k_mesh": [4, 3, 2], "energy_eV": -281878.71367657406, "stress_GPa": [[-2.9695, -0.0188, -0.1968], [-0.0188, -0.0901, 0.0693], [-0.1968, 0.0693, -0.715]], "total_site_moment_bohr_magnetons": 1.72, "start_made_by": "relaxation in the learned potential PET-MAD", "start_angstrom": {"symbols": ["Ti", "Ti", "Ti", "Ti", "Ti", "Ti", "Ti", "Ti", "Ti", "Ti", "Ti", "Ti", "Ti", "Ti", "Ti", "Ti", "Ti", "Ti", "Ti", "Ti", "Ti", "Ti", "Ti", "Ti", "Ti", "Ti", "Ti", "Ti", "Ti", "Ti", "Ti", "Ti", "Ti", "Ti", "Ti", "Ti", "Ti", "Ti", "Ti", "Ti", "Ti", "Ti", "Ti", "Ti", "Ti", "Ti", "Ti", "Ti", "Ti", "Ti", "Ti", "Ti", "Ti", "Ti", "Mn", "Ti", "Ti", "Ti", "Ti", "Ti", "Ti", "Ti", "Ti", "Ti", "Ti", "Ti", "Ti", "Ti", "Ti", "Ti", "Ti", "Ti", "Ti", "Ti", "Ti", "Ti", "Ti", "Ti", "Ti", "Ti", "Ti", "Ti", "Ti", "Ti", "Ti", "Ti", "Ti", "Ti", "Ti", "Ti", "Ti", "Ti", "Ti", "Ti", "Ti", "Ti", "Ti", "Ti", "Ti", "Ti", "Ti", "Ti", "Ti", "Ti", "Ti", "Ti", "Ti", "Ti", "Ti", "Ti", "Ti", "Ti"], "cell": [[9.2738, 0.0, 0.0], [0.0, 10.582654, 0.0], [2.086605, -4.938572, 19.524311]], "positions": [[8.272674, 0.009059, 15.136845], [10.491647, 6.12601, 14.90771], [7.60091, 2.878508, 15.832635], [10.346306, -1.540361, 15.545374], [7.9897, 5.705753, 16.444737], [10.241915, 1.210072, 16.437669], [7.949569, -2.009807, 17.206679], [10.091566, 4.089101, 16.891723], [7.898127, 0.797472, 18.001308], [10.27672, -3.666966, 17.665076], [7.818901, 3.68156, 18.542843], [10.212359, -0.848718, 18.428834], [7.939008, -4.051732, 19.300652], [10.203668, 2.073918, 19.130654], [1.160414, 3.705308, 0.497066], [3.420884, 9.823688, 0.224804], [1.132364, 6.617055, 1.205997], [3.530553, 2.058831, 1.007762], [1.08781, 9.429226, 1.859411], [3.469723, 4.97381, 1.585217], [1.265859, 1.635294, 2.713439], [3.394336, 7.755216, 2.373843], [1.14187, 4.529682, 3.163203], [3.364258, 0.050487, 3.121625], [0.973507, 7.27582, 4.112316], [3.778732, 2.856554, 3.714309], [0.755201, -0.507946, 4.665651], [3.1233, 5.727587, 4.441278], [9.234001, 2.628137, 14.124978], [3.210309, -2.679379, 14.451047], [8.824877, 5.313712, 13.441488], [1.939646, 0.8119, 13.72988], [9.523401, -2.422061, 12.81277], [2.11928, 3.761549, 13.100423], [9.108582, 0.399483, 12.172271], [2.189637, 6.495408, 12.115744], [9.15416, 3.314566, 11.396305], [2.366919, -1.230356, 11.765826], [9.142246, 6.081705, 10.516702], [2.172697, 1.651897, 11.017035], [9.267599, -1.673379, 10.104616], [2.256506, 4.436973, 10.173986], [9.167624, 1.213852, 9.398126], [2.175159, 7.327434, 9.415568], [9.25524, 4.001216, 8.549165], [2.290428, -0.411071, 8.975361], [9.052769, 6.913821, 7.744746], [2.25181, 2.354828, 8.15948], [9.214358, -0.815096, 7.397702], [2.319887, 5.285135, 7.401446], [9.262053, 1.924967, 6.457313], [1.923167, 8.115296, 6.746446], [9.459558, 4.866863, 5.847107], [2.560328, 0.379626, 6.100294], [8.366444, 8.271099, 5.207501], [2.157166, 3.076237, 5.440353], [3.638537, 0.008841, 15.13434], [5.857393, 6.121209, 14.899604], [2.964058, 2.876301, 15.83847], [5.707543, -1.548027, 15.545756], [3.355305, 5.707262, 16.445221], [5.604842, 1.20562, 16.43009], [3.302567, -2.011523, 17.210664], [5.449397, 4.084405, 16.881679], [3.26338, 0.795058, 18.005641], [5.641171, -3.659063, 17.659342], [3.178551, 3.681239, 18.559968], [5.573831, -0.865805, 18.413376], [3.293505, -4.057727, 19.29806], [5.55836, 2.069994, 19.111258], [5.803024, 3.698301, 0.48507], [8.054386, 9.802736, 0.275723], [5.799189, 6.635681, 1.17714], [8.183252, 2.079797, 1.009512], [5.677999, 9.42495, 1.841993], [8.101051, 4.991923, 1.635471], [5.917052, 1.65712, 2.665765], [8.05546, 7.854407, 2.479261], [5.779153, 4.537299, 3.159413], [7.994545, 0.015432, 3.066419], [5.663001, 7.293886, 3.960338], [8.407065, 2.846734, 3.728329], [5.527768, -0.385824, 4.599494], [7.744523, 5.797488, 4.503198], [4.595349, 2.625525, 14.11937], [7.848119, -2.680505, 14.450022], [4.191115, 5.313431, 13.438225], [6.576165, 0.80594, 13.72855], [4.883952, -2.422255, 12.808108], [6.757017, 3.756676, 13.095485], [4.472635, 0.400275, 12.167023], [6.821133, 6.494542, 12.116753], [4.513922, 3.322195, 11.388493], [7.007023, -1.238166, 11.75834], [4.519544, 6.088777, 10.506749], [6.805251, 1.647005, 11.018068], [4.62189, -1.662984, 10.101919], [6.893705, 4.420524, 10.169587], [4.525623, 1.22732, 9.381717], [6.817386, 7.360621, 9.387726], [4.60439, 4.015882, 8.534441], [6.922182, -0.418846, 8.985377], [4.447168, 6.952651, 7.73496], [6.89219, 2.336488, 8.156858], [4.662783, -0.79439, 7.375323], [6.934248, 5.209654, 7.466997], [4.63633, 1.933929, 6.442258], [6.702096, 8.08872, 6.568837], [4.853434, 4.910306, 5.818629], [7.25123, 0.370827, 6.055885], [3.563209, 8.407694, 5.086911], [6.795771, 3.076086, 5.431687]]}, "relaxed_by_dft_angstrom": {"symbols": ["Ti", "Ti", "Ti", "Ti", "Ti", "Ti", "Ti", "Ti", "Ti", "Ti", "Ti", "Ti", "Ti", "Ti", "Ti", "Ti", "Ti", "Ti", "Ti", "Ti", "Ti", "Ti", "Ti", "Ti", "Ti", "Ti", "Ti", "Ti", "Ti", "Ti", "Ti", "Ti", "Ti", "Ti", "Ti", "Ti", "Ti", "Ti", "Ti", "Ti", "Ti", "Ti", "Ti", "Ti", "Ti", "Ti", "Ti", "Ti", "Ti", "Ti", "Ti", "Ti", "Ti", "Ti", "Mn", "Ti", "Ti", "Ti", "Ti", "Ti", "Ti", "Ti", "Ti", "Ti", "Ti", "Ti", "Ti", "Ti", "Ti", "Ti", "Ti", "Ti", "Ti", "Ti", "Ti", "Ti", "Ti", "Ti", "Ti", "Ti", "Ti", "Ti", "Ti", "Ti", "Ti", "Ti", "Ti", "Ti", "Ti", "Ti", "Ti", "Ti", "Ti", "Ti", "Ti", "Ti", "Ti", "Ti", "Ti", "Ti", "Ti", "Ti", "Ti", "Ti", "Ti", "Ti", "Ti", "Ti", "Ti", "Ti", "Ti", "Ti"], "cell": [[9.2738, 0.0, 0.0], [0.0, 10.582654, 0.0], [2.086605, -4.938572, 19.524311]], "positions": [[8.265895, -0.001291, 15.138699], [10.492567, 6.118081, 14.908146], [7.606126, 2.868046, 15.838799], [10.343814, -1.551846, 15.531081], [7.989698, 5.691759, 16.441329], [10.243862, 1.19618, 16.428973], [7.951924, -2.022315, 17.195831], [10.096602, 4.080518, 16.890584], [7.905, 0.783293, 17.998442], [10.279247, -3.675002, 17.663152], [7.830425, 3.669849, 18.547449], [10.219092, -0.865533, 18.411872], [7.942179, -4.068227, 19.29151], [10.215047, 2.05963, 19.104532], [1.170969, 3.684483, 0.489032], [3.43664, 9.810516, 0.229709], [1.152465, 6.592398, 1.189314], [3.544927, 2.049706, 0.992627], [1.110245, 9.424274, 1.87781], [3.482868, 4.950774, 1.577398], [1.278153, 1.660291, 2.681287], [3.416875, 7.737901, 2.366852], [1.132154, 4.560388, 3.156906], [3.373602, 0.04627, 3.119104], [1.019563, 7.341312, 4.109694], [3.780759, 2.863394, 3.709754], [0.822585, -0.375101, 4.667443], [3.107486, 5.741993, 4.446539], [9.234407, 2.621215, 14.126013], [3.212082, -2.691454, 14.457245], [8.830159, 5.307969, 13.444106], [1.94188, 0.808408, 13.731458], [9.514211, -2.427357, 12.806666], [2.121067, 3.756204, 13.108731], [9.110728, 0.399122, 12.17066], [2.181746, 6.488313, 12.122457], [9.153498, 3.318966, 11.396879], [2.370241, -1.241474, 11.779384], [9.13528, 6.085522, 10.532123], [2.169764, 1.65841, 11.024559], [9.266076, -1.658113, 10.109053], [2.254849, 4.445038, 10.177916], [9.151972, 1.239216, 9.404271], [2.159408, 7.330265, 9.424296], [9.247842, 4.032597, 8.550733], [2.275267, -0.388031, 9.001385], [9.024942, 6.927451, 7.72816], [2.250505, 2.365154, 8.169704], [9.225374, -0.801661, 7.404191], [2.302174, 5.300292, 7.380669], [9.265819, 1.921488, 6.477863], [1.930729, 8.137745, 6.779777], [9.438682, 4.833411, 5.855098], [2.577191, 0.397413, 6.096255], [8.226125, 8.433034, 5.107414], [2.156695, 3.074105, 5.43368], [3.629196, -0.001241, 15.137923], [5.856959, 6.115527, 14.904125], [2.965849, 2.866058, 15.844847], [5.705193, -1.553436, 15.533673], [3.353261, 5.689899, 16.444805], [5.607233, 1.196161, 16.422262], [3.308803, -2.023018, 17.201711], [5.455016, 4.072198, 16.880568], [3.270314, 0.782232, 18.001564], [5.64255, -3.671729, 17.656114], [3.191227, 3.670884, 18.563444], [5.581726, -0.872638, 18.403107], [3.300275, -4.06536, 19.296211], [5.566197, 2.058254, 19.102625], [5.81188, 3.671299, 0.476966], [8.073944, 9.807432, 0.263882], [5.802233, 6.610664, 1.152064], [8.189471, 2.055463, 1.001699], [5.703432, 9.404742, 1.858744], [8.104112, 4.960612, 1.595625], [5.920889, 1.644295, 2.651789], [8.076729, 7.788978, 2.397011], [5.793775, 4.539133, 3.151359], [8.003172, -0.01403, 3.125991], [5.714625, 7.28413, 3.979095], [8.413091, 2.839985, 3.729823], [5.512698, -0.374153, 4.624138], [7.798288, 5.731022, 4.487012], [4.598059, 2.620644, 14.122702], [7.846956, -2.68757, 14.453783], [4.192859, 5.306447, 13.440766], [6.580531, 0.802415, 13.72592], [4.879746, -2.424899, 12.807128], [6.75888, 3.757598, 13.105104], [4.469742, 0.398717, 12.167923], [6.817258, 6.485615, 12.129011], [4.514471, 3.324017, 11.395555], [7.008075, -1.239966, 11.761613], [4.515664, 6.097574, 10.526688], [6.800736, 1.652975, 11.0322], [4.613558, -1.655753, 10.106188], [6.885484, 4.428548, 10.1738], [4.524607, 1.247754, 9.388369], [6.821526, 7.362427, 9.419032], [4.588977, 4.028692, 8.537638], [6.919822, -0.416903, 8.989891], [4.422913, 6.948826, 7.765957], [6.891972, 2.367769, 8.167489], [4.605452, -0.773363, 7.397864], [6.92224, 5.244518, 7.432184], [4.639656, 1.972011, 6.450422], [6.547205, 8.099771, 6.626112], [4.867389, 4.940394, 5.797995], [7.207526, 0.363645, 6.108582], [3.57096, 8.413432, 5.085311], [6.804616, 3.060789, 5.429211]]}}, {"cell": "Σ13(31-40) tilt boundary with one Mn", "site": "in place of one Ti, 0.1 Å from site 2, 3 neighbours at 2.25–2.55 Å and the next at 2.79, +2.6 µB", "energy_from_the_grain_eV": -0.165, "dft_version": "0.2.0", "k_mesh": [4, 3, 2], "energy_eV": -281878.62938774994, "stress_GPa": [[-2.9326, -0.0964, -0.0381], [-0.0964, 0.0175, -0.0197], [-0.0381, -0.0197, -0.7041]], "total_site_moment_bohr_magnetons": 1.18, "start_made_by": "relaxation in the learned potential PET-MAD", "start_angstrom": {"symbols": ["Ti", "Ti", "Ti", "Ti", "Ti", "Ti", "Ti", "Ti", "Ti", "Ti", "Ti", "Ti", "Ti", "Ti", "Ti", "Ti", "Ti", "Ti", "Ti", "Ti", "Ti", "Ti", "Ti", "Ti", "Ti", "Ti", "Ti", "Mn", "Ti", "Ti", "Ti", "Ti", "Ti", "Ti", "Ti", "Ti", "Ti", "Ti", "Ti", "Ti", "Ti", "Ti", "Ti", "Ti", "Ti", "Ti", "Ti", "Ti", "Ti", "Ti", "Ti", "Ti", "Ti", "Ti", "Ti", "Ti", "Ti", "Ti", "Ti", "Ti", "Ti", "Ti", "Ti", "Ti", "Ti", "Ti", "Ti", "Ti", "Ti", "Ti", "Ti", "Ti", "Ti", "Ti", "Ti", "Ti", "Ti", "Ti", "Ti", "Ti", "Ti", "Ti", "Ti", "Ti", "Ti", "Ti", "Ti", "Ti", "Ti", "Ti", "Ti", "Ti", "Ti", "Ti", "Ti", "Ti", "Ti", "Ti", "Ti", "Ti", "Ti", "Ti", "Ti", "Ti", "Ti", "Ti", "Ti", "Ti", "Ti", "Ti", "Ti", "Ti"], "cell": [[9.2738, 0.0, 0.0], [0.0, 10.582654, 0.0], [2.086605, -4.938572, 19.524311]], "positions": [[8.283785, 0.004588, 15.116143], [10.497734, 6.118917, 14.917383], [7.609863, 2.878428, 15.824763], [10.350163, -1.551008, 15.561792], [7.999958, 5.702513, 16.457511], [10.260994, 1.196244, 16.412975], [7.963578, -2.024592, 17.218051], [10.100188, 4.076775, 16.883213], [7.927778, 0.78066, 17.963075], [10.297815, -3.67765, 17.680698], [7.846745, 3.674558, 18.549133], [10.249607, -0.861203, 18.432869], [7.959693, -4.074052, 19.3176], [10.241608, 2.051927, 19.076876], [1.219837, 3.684456, 0.521734], [3.461171, 9.794252, 0.267363], [1.192319, 6.591413, 1.137414], [3.575515, 2.062678, 1.031179], [1.128914, 9.382373, 1.907027], [3.527624, 5.003845, 1.657199], [1.299852, 1.631686, 2.703675], [3.463665, 7.711745, 2.377122], [1.287726, 4.542572, 3.222065], [3.404236, 0.003668, 3.119238], [1.125041, 7.186749, 4.044671], [3.755259, 2.830072, 3.712566], [0.907512, -0.452672, 4.6376], [2.972747, 5.733542, 4.54069], [9.23638, 2.625012, 14.102937], [3.207792, -2.687928, 14.46912], [8.821169, 5.316679, 13.458778], [1.939404, 0.806174, 13.727223], [9.515565, -2.412684, 12.825997], [2.120501, 3.760827, 13.082998], [9.103832, 0.41627, 12.155333], [2.163192, 6.484866, 12.136161], [9.136257, 3.342194, 11.365599], [2.366817, -1.240646, 11.783407], [9.113282, 6.095271, 10.549466], [2.154123, 1.666754, 11.015471], [9.23773, -1.646605, 10.122692], [2.229709, 4.459954, 10.125596], [9.139896, 1.252881, 9.382839], [2.117948, 7.351658, 9.44165], [9.205331, 4.052275, 8.506371], [2.260503, -0.397366, 9.012747], [8.996822, 6.934497, 7.777095], [2.218275, 2.36502, 8.151748], [9.223942, -0.785014, 7.420758], [2.270856, 5.314283, 7.340301], [9.256875, 1.92873, 6.417975], [1.864382, 8.115106, 6.737922], [9.424757, 4.898785, 5.825604], [2.566695, 0.372368, 6.10547], [8.191835, 8.384909, 5.098194], [2.170953, 3.068423, 5.456177], [3.645901, 0.004622, 15.123644], [5.857217, 6.12154, 14.918623], [2.974288, 2.877863, 15.829779], [5.712981, -1.545776, 15.568105], [3.363848, 5.699721, 16.46945], [5.617546, 1.203643, 16.424564], [3.325954, -2.028396, 17.228202], [5.464946, 4.078356, 16.891802], [3.2939, 0.779797, 17.981059], [5.661498, -3.673464, 17.686653], [3.214353, 3.664385, 18.56196], [5.604896, -0.857561, 18.44346], [3.330261, -4.071565, 19.329596], [5.60628, 2.045017, 19.110099], [5.838901, 3.690484, 0.485368], [8.101912, 9.799047, 0.257391], [5.86305, 6.601954, 1.127373], [8.206561, 2.056018, 1.006325], [5.759006, 9.384231, 1.883258], [8.171887, 4.944084, 1.607464], [5.931122, 1.631041, 2.694296], [8.117661, 7.769816, 2.365391], [5.805196, 4.515312, 3.122523], [8.038118, 0.027633, 3.118068], [5.703558, 7.272893, 3.951346], [8.422172, 2.863519, 3.710705], [5.519725, -0.432886, 4.643837], [7.760559, 5.725496, 4.40523], [4.601726, 2.624736, 14.108677], [7.839867, -2.684617, 14.46207], [4.183259, 5.315166, 13.463359], [6.57038, 0.807871, 13.729183], [4.880668, -2.410055, 12.832605], [6.756356, 3.764105, 13.07841], [4.467724, 0.417317, 12.146576], [6.801403, 6.489185, 12.129172], [4.498992, 3.336999, 11.370787], [7.001996, -1.236612, 11.780744], [4.474984, 6.101315, 10.552172], [6.791865, 1.670854, 11.0141], [4.602196, -1.658652, 10.12239], [6.853788, 4.459274, 10.121658], [4.505499, 1.270568, 9.3727], [6.769601, 7.346781, 9.426763], [4.559448, 4.040821, 8.468433], [6.890853, -0.398012, 9.009519], [4.387177, 6.951484, 7.853108], [6.87459, 2.368904, 8.144258], [4.587423, -0.776087, 7.40737], [6.873484, 5.300543, 7.333329], [4.617084, 1.973501, 6.438814], [6.475356, 8.122563, 6.707803], [4.655246, 5.007269, 5.693802], [7.178653, 0.398282, 6.097069], [3.562128, 8.282407, 5.114211], [6.767709, 3.106583, 5.425336]]}, "relaxed_by_dft_angstrom": {"symbols": ["Ti", "Ti", "Ti", "Ti", "Ti", "Ti", "Ti", "Ti", "Ti", "Ti", "Ti", "Ti", "Ti", "Ti", "Ti", "Ti", "Ti", "Ti", "Ti", "Ti", "Ti", "Ti", "Ti", "Ti", "Ti", "Ti", "Ti", "Mn", "Ti", "Ti", "Ti", "Ti", "Ti", "Ti", "Ti", "Ti", "Ti", "Ti", "Ti", "Ti", "Ti", "Ti", "Ti", "Ti", "Ti", "Ti", "Ti", "Ti", "Ti", "Ti", "Ti", "Ti", "Ti", "Ti", "Ti", "Ti", "Ti", "Ti", "Ti", "Ti", "Ti", "Ti", "Ti", "Ti", "Ti", "Ti", "Ti", "Ti", "Ti", "Ti", "Ti", "Ti", "Ti", "Ti", "Ti", "Ti", "Ti", "Ti", "Ti", "Ti", "Ti", "Ti", "Ti", "Ti", "Ti", "Ti", "Ti", "Ti", "Ti", "Ti", "Ti", "Ti", "Ti", "Ti", "Ti", "Ti", "Ti", "Ti", "Ti", "Ti", "Ti", "Ti", "Ti", "Ti", "Ti", "Ti", "Ti", "Ti", "Ti", "Ti", "Ti", "Ti"], "cell": [[9.2738, 0.0, 0.0], [0.0, 10.582654, 0.0], [2.086605, -4.938572, 19.524311]], "positions": [[8.277912, 0.00117, 15.121139], [10.498976, 6.122306, 14.917366], [7.613117, 2.869266, 15.836138], [10.350216, -1.550276, 15.54591], [7.99901, 5.693295, 16.453997], [10.256395, 1.195228, 16.415213], [7.960875, -2.031598, 17.208222], [10.105304, 4.079399, 16.882718], [7.927984, 0.768379, 17.980514], [10.298511, -3.681205, 17.674555], [7.847644, 3.668366, 18.551527], [10.244853, -0.875717, 18.410289], [7.961301, -4.082421, 19.316556], [10.230928, 2.057822, 19.074836], [1.20988, 3.662739, 0.489259], [3.458748, 9.788009, 0.262355], [1.171379, 6.585189, 1.139553], [3.579681, 2.052964, 1.02702], [1.130443, 9.381461, 1.905507], [3.504602, 4.974228, 1.633443], [1.315308, 1.62912, 2.69783], [3.456263, 7.707485, 2.38022], [1.173037, 4.531196, 3.154462], [3.422448, 0.005705, 3.118347], [1.065435, 7.185507, 4.047037], [3.793488, 2.833665, 3.731564], [0.924893, -0.454726, 4.636504], [3.032543, 5.681067, 4.462731], [9.233869, 2.625322, 14.111751], [3.210019, -2.688476, 14.462283], [8.824287, 5.314287, 13.45714], [1.935424, 0.81558, 13.727911], [9.504477, -2.413535, 12.820548], [2.115563, 3.768574, 13.091019], [9.100727, 0.421631, 12.157932], [2.159247, 6.496029, 12.133215], [9.13084, 3.345858, 11.374859], [2.359787, -1.230503, 11.790273], [9.113363, 6.099274, 10.549018], [2.150603, 1.677818, 11.016435], [9.234491, -1.639174, 10.125112], [2.23045, 4.46354, 10.148147], [9.137493, 1.257624, 9.385211], [2.121961, 7.358909, 9.440614], [9.211025, 4.060085, 8.512661], [2.249391, -0.381743, 9.014865], [9.008785, 6.936192, 7.765688], [2.223769, 2.377736, 8.148103], [9.210532, -0.789525, 7.427079], [2.285164, 5.324429, 7.361051], [9.277153, 1.923864, 6.427068], [1.891331, 8.131123, 6.763288], [9.420365, 4.876177, 5.842247], [2.574331, 0.393236, 6.097199], [8.19958, 8.376758, 5.107188], [2.173978, 3.087212, 5.428853], [3.641011, 0.000888, 15.127175], [5.860238, 6.122555, 14.920168], [2.973372, 2.871721, 15.83492], [5.713118, -1.549233, 15.555441], [3.365991, 5.691367, 16.45797], [5.619133, 1.198416, 16.427902], [3.327112, -2.034084, 17.208114], [5.468784, 4.074395, 16.888555], [3.287929, 0.771043, 17.98348], [5.660113, -3.678152, 17.685107], [3.213859, 3.663083, 18.555691], [5.600819, -0.86617, 18.422879], [3.327998, -4.083033, 19.320762], [5.597654, 2.043599, 19.101893], [5.827779, 3.673485, 0.476212], [8.10197, 9.794286, 0.259953], [5.838079, 6.596575, 1.145539], [8.213464, 2.058109, 1.004751], [5.76142, 9.391576, 1.881108], [8.143786, 4.946757, 1.560088], [5.945464, 1.63748, 2.687194], [8.108856, 7.755834, 2.367081], [5.808851, 4.519667, 3.124318], [8.05045, 0.025303, 3.114781], [5.675419, 7.279756, 3.988153], [8.430075, 2.845089, 3.713513], [5.533249, -0.418897, 4.647658], [7.753493, 5.71543, 4.402785], [4.596778, 2.627095, 14.117934], [7.8437, -2.68834, 14.461625], [4.186861, 5.315494, 13.45481], [6.565463, 0.81103, 13.731989], [4.874826, -2.41053, 12.827819], [6.754545, 3.765925, 13.094583], [4.464527, 0.422369, 12.153379], [6.799198, 6.488387, 12.134461], [4.499977, 3.341158, 11.385651], [6.996427, -1.231961, 11.783274], [4.479054, 6.106888, 10.552882], [6.789028, 1.674628, 11.016697], [4.593631, -1.644396, 10.126153], [6.855077, 4.463354, 10.135275], [4.501425, 1.272314, 9.380562], [6.783151, 7.362339, 9.441909], [4.566001, 4.034931, 8.499149], [6.882648, -0.392255, 9.011986], [4.396299, 6.963871, 7.848053], [6.883231, 2.374102, 8.150238], [4.569879, -0.766541, 7.417654], [6.880288, 5.306314, 7.349044], [4.634397, 1.980949, 6.446352], [6.480288, 8.132606, 6.716646], [4.75947, 5.009991, 5.730814], [7.202789, 0.39493, 6.096278], [3.528943, 8.345726, 5.123238], [6.791932, 3.091349, 5.424029]]}}, {"cell": "Σ13(31-40) tilt boundary with one Mn", "site": "in place of one Ti, 0.1 Å from site 1, 3 neighbours at 2.24–2.57 Å and the next at 2.82, +2.5 µB", "energy_from_the_grain_eV": -0.115, "dft_version": "0.2.0", "k_mesh": [4, 3, 2], "energy_eV": -281878.5759896403, "stress_GPa": [[-2.951, -0.074, -0.2479], [-0.074, -0.0243, -0.1191], [-0.2479, -0.1191, -0.578]], "total_site_moment_bohr_magnetons": 0.26, "start_made_by": "relaxation in the learned potential PET-MAD", "start_angstrom": {"symbols": ["Ti", "Ti", "Ti", "Ti", "Ti", "Ti", "Ti", "Ti", "Ti", "Ti", "Ti", "Ti", "Ti", "Ti", "Ti", "Ti", "Ti", "Ti", "Ti", "Ti", "Ti", "Ti", "Ti", "Ti", "Ti", "Ti", "Ti", "Ti", "Ti", "Ti", "Ti", "Ti", "Ti", "Ti", "Ti", "Ti", "Ti", "Ti", "Ti", "Ti", "Ti", "Ti", "Ti", "Ti", "Ti", "Ti", "Ti", "Ti", "Ti", "Ti", "Ti", "Ti", "Ti", "Ti", "Ti", "Ti", "Ti", "Ti", "Ti", "Ti", "Ti", "Ti", "Ti", "Ti", "Ti", "Ti", "Ti", "Ti", "Ti", "Ti", "Ti", "Ti", "Ti", "Ti", "Ti", "Ti", "Ti", "Ti", "Ti", "Ti", "Ti", "Ti", "Ti", "Ti", "Ti", "Ti", "Ti", "Ti", "Mn", "Ti", "Ti", "Ti", "Ti", "Ti", "Ti", "Ti", "Ti", "Ti", "Ti", "Ti", "Ti", "Ti", "Ti", "Ti", "Ti", "Ti", "Ti", "Ti", "Ti", "Ti", "Ti", "Ti"], "cell": [[9.2738, 0.0, 0.0], [0.0, 10.582654, 0.0], [2.086605, -4.938572, 19.524311]], "positions": [[8.293491, 0.031214, 15.152634], [10.519686, 6.168874, 14.889596], [7.614765, 2.892085, 15.842715], [10.396133, -1.527042, 15.48928], [8.016868, 5.701572, 16.42624], [10.263611, 1.22378, 16.415937], [7.971582, -2.022295, 17.167276], [10.115339, 4.111038, 16.876201], [7.924939, 0.783524, 17.993266], [10.304309, -3.664839, 17.653101], [7.845933, 3.673857, 18.561904], [10.245384, -0.872202, 18.367673], [7.95986, -4.078629, 19.295344], [10.226288, 2.058844, 19.086106], [1.183586, 3.66526, 0.433936], [3.454109, 9.806284, 0.264032], [1.174065, 6.589448, 1.153196], [3.559606, 2.056689, 0.996201], [1.110793, 9.396526, 1.886046], [3.48477, 4.940539, 1.552547], [1.294805, 1.62451, 2.660196], [3.440493, 7.744532, 2.364996], [1.149362, 4.497372, 3.123644], [3.399049, 0.020451, 3.124578], [1.045465, 7.247643, 4.015225], [3.799697, 2.831921, 3.726254], [0.898907, -0.422797, 4.648349], [3.125863, 5.695237, 4.423158], [9.239424, 2.665414, 14.125836], [3.334554, -2.635953, 14.296118], [8.822349, 5.351228, 13.43588], [1.953115, 0.869091, 13.71761], [9.52206, -2.40602, 12.804081], [2.124445, 3.819223, 13.107866], [9.100798, 0.407814, 12.185829], [2.163542, 6.531886, 12.085534], [9.137817, 3.318575, 11.403554], [2.318421, -1.180616, 11.776455], [9.073122, 6.089082, 10.586328], [2.156234, 1.678911, 11.033987], [9.215064, -1.654863, 10.143037], [2.213529, 4.466329, 10.165625], [9.144507, 1.222531, 9.410928], [2.094342, 7.334323, 9.413451], [9.203771, 4.027646, 8.558697], [2.261168, -0.422639, 9.033289], [9.009768, 6.910441, 7.767388], [2.236684, 2.357265, 8.179465], [9.206082, -0.81507, 7.450055], [2.283027, 5.260139, 7.388286], [9.265874, 1.92709, 6.469289], [1.862758, 8.101132, 6.731017], [9.453174, 4.86936, 5.827592], [2.561182, 0.371909, 6.133077], [8.177548, 8.388162, 5.100839], [2.156343, 3.05313, 5.430075], [3.642723, 0.023086, 15.128247], [5.860122, 6.139377, 14.932867], [2.983176, 2.895992, 15.83349], [5.732256, -1.533362, 15.449896], [3.381651, 5.72639, 16.399882], [5.626617, 1.207091, 16.419158], [3.350372, -2.036298, 17.124383], [5.468294, 4.096842, 16.893202], [3.287729, 0.786979, 17.973089], [5.672103, -3.67705, 17.659438], [3.203725, 3.681979, 18.551725], [5.600005, -0.874497, 18.368529], [3.323574, -4.072765, 19.273134], [5.585638, 2.057647, 19.086599], [5.821705, 3.664235, 0.443698], [8.09128, 9.811077, 0.258627], [5.809785, 6.590355, 1.160515], [8.200113, 2.057262, 0.99553], [5.749612, 9.389545, 1.895139], [8.122076, 4.943608, 1.552744], [5.931216, 1.62286, 2.664658], [8.081686, 7.743286, 2.361456], [5.78639, 4.496637, 3.127921], [8.035465, 0.023366, 3.122592], [5.68103, 7.247751, 4.016071], [8.432571, 2.835586, 3.72203], [5.53496, -0.424479, 4.656975], [7.760157, 5.695194, 4.42581], [4.605054, 2.645511, 14.119482], [7.882389, -2.655111, 14.439891], [4.240314, 5.328338, 13.419667], [6.590988, 0.85471, 13.740223], [5.026611, -2.177887, 12.891469], [6.755404, 3.821442, 13.103114], [4.480348, 0.351086, 12.200027], [6.637619, 6.601216, 12.177719], [4.49232, 3.312931, 11.411684], [6.90777, -1.236597, 11.857584], [4.455756, 6.083321, 10.516318], [6.790939, 1.666073, 11.04295], [4.597778, -1.763548, 10.254518], [6.846333, 4.461375, 10.203046], [4.503287, 1.199708, 9.434738], [6.766213, 7.3198, 9.39786], [4.582027, 4.00433, 8.557651], [6.871953, -0.421157, 9.062318], [4.369174, 6.920611, 7.781415], [6.872781, 2.343242, 8.191413], [4.583916, -0.833145, 7.475173], [6.911226, 5.26214, 7.388065], [4.629568, 1.9105, 6.482757], [6.503786, 8.101931, 6.733906], [4.81204, 4.869049, 5.827946], [7.197713, 0.376272, 6.129402], [3.544694, 8.387053, 5.111236], [6.784991, 3.054687, 5.437442]]}, "relaxed_by_dft_angstrom": {"symbols": ["Ti", "Ti", "Ti", "Ti", "Ti", "Ti", "Ti", "Ti", "Ti", "Ti", "Ti", "Ti", "Ti", "Ti", "Ti", "Ti", "Ti", "Ti", "Ti", "Ti", "Ti", "Ti", "Ti", "Ti", "Ti", "Ti", "Ti", "Ti", "Ti", "Ti", "Ti", "Ti", "Ti", "Ti", "Ti", "Ti", "Ti", "Ti", "Ti", "Ti", "Ti", "Ti", "Ti", "Ti", "Ti", "Ti", "Ti", "Ti", "Ti", "Ti", "Ti", "Ti", "Ti", "Ti", "Ti", "Ti", "Ti", "Ti", "Ti", "Ti", "Ti", "Ti", "Ti", "Ti", "Ti", "Ti", "Ti", "Ti", "Ti", "Ti", "Ti", "Ti", "Ti", "Ti", "Ti", "Ti", "Ti", "Ti", "Ti", "Ti", "Ti", "Ti", "Ti", "Ti", "Ti", "Ti", "Ti", "Ti", "Mn", "Ti", "Ti", "Ti", "Ti", "Ti", "Ti", "Ti", "Ti", "Ti", "Ti", "Ti", "Ti", "Ti", "Ti", "Ti", "Ti", "Ti", "Ti", "Ti", "Ti", "Ti", "Ti", "Ti"], "cell": [[9.2738, 0.0, 0.0], [0.0, 10.582654, 0.0], [2.086605, -4.938572, 19.524311]], "positions": [[8.272004, -0.000775, 15.145454], [10.496665, 6.152958, 14.90878], [7.611757, 2.867412, 15.84352], [10.384649, -1.559782, 15.499746], [8.006856, 5.675675, 16.435135], [10.254401, 1.204682, 16.415219], [7.978973, -2.021021, 17.180654], [10.109789, 4.082579, 16.875465], [7.926569, 0.777004, 17.997848], [10.295729, -3.681826, 17.665409], [7.848486, 3.668302, 18.557839], [10.252545, -0.871839, 18.374182], [7.960598, -4.08224, 19.306732], [10.231757, 2.052655, 19.084587], [1.191197, 3.666378, 0.452228], [3.458673, 9.802313, 0.257041], [1.183361, 6.591972, 1.150859], [3.567702, 2.060069, 0.990839], [1.116503, 9.398886, 1.888349], [3.497476, 4.943976, 1.557631], [1.300398, 1.633277, 2.656774], [3.446336, 7.749657, 2.360497], [1.158369, 4.512299, 3.125394], [3.405401, 0.028479, 3.11413], [1.044937, 7.257865, 4.013635], [3.794069, 2.84245, 3.719724], [0.902892, -0.409551, 4.646324], [3.116336, 5.708783, 4.431835], [9.23102, 2.637526, 14.123564], [3.247753, -2.628879, 14.299402], [8.839073, 5.328075, 13.438742], [1.944797, 0.829466, 13.721019], [9.51549, -2.409966, 12.801164], [2.114621, 3.79161, 13.118249], [9.091281, 0.392967, 12.165344], [2.146563, 6.500052, 12.100976], [9.129128, 3.325446, 11.405537], [2.363366, -1.226509, 11.775034], [9.103272, 6.082054, 10.527267], [2.139851, 1.672333, 11.043122], [9.225763, -1.661451, 10.143678], [2.22656, 4.453562, 10.168281], [9.131254, 1.24797, 9.402282], [2.11921, 7.347082, 9.413328], [9.210328, 4.024187, 8.540899], [2.25052, -0.400062, 9.028358], [9.011445, 6.934093, 7.743024], [2.241315, 2.366837, 8.178442], [9.197946, -0.798321, 7.446036], [2.273203, 5.275099, 7.391653], [9.266898, 1.941454, 6.46455], [1.862809, 8.118682, 6.72565], [9.455993, 4.887864, 5.813071], [2.559289, 0.388367, 6.123787], [8.177212, 8.407149, 5.096121], [2.156983, 3.073257, 5.435036], [3.614682, 0.025059, 15.166157], [5.847826, 6.13967, 14.925623], [2.976167, 2.880143, 15.839797], [5.722826, -1.53512, 15.485835], [3.37111, 5.715522, 16.421203], [5.625146, 1.200039, 16.41259], [3.350126, -2.060396, 17.155682], [5.468558, 4.087747, 16.880964], [3.289979, 0.781317, 17.980303], [5.687679, -3.679914, 17.652272], [3.208513, 3.675383, 18.555352], [5.599145, -0.870788, 18.378814], [3.329893, -4.077627, 19.280946], [5.591688, 2.056405, 19.083953], [5.831167, 3.666762, 0.450475], [8.093903, 9.8037, 0.25621], [5.817808, 6.597215, 1.158237], [8.206042, 2.057653, 0.991802], [5.753783, 9.392545, 1.895058], [8.131461, 4.946273, 1.559278], [5.936057, 1.63793, 2.664278], [8.088795, 7.749349, 2.356797], [5.793373, 4.510258, 3.133692], [8.039935, 0.031005, 3.113997], [5.680877, 7.257136, 4.012826], [8.4314, 2.84417, 3.715954], [5.536626, -0.407324, 4.652901], [7.748851, 5.708818, 4.436523], [4.603823, 2.646471, 14.130626], [7.870921, -2.694634, 14.478834], [4.20962, 5.328919, 13.453189], [6.590299, 0.846697, 13.729565], [4.969191, -2.369807, 12.891526], [6.745926, 3.819302, 13.114485], [4.454506, 0.374445, 12.217509], [6.785675, 6.567905, 12.132199], [4.484923, 3.333196, 11.422435], [6.958555, -1.258645, 11.827148], [4.478383, 6.12694, 10.567789], [6.76956, 1.671788, 11.05334], [4.592227, -1.711772, 10.170985], [6.85073, 4.447668, 10.18529], [4.493767, 1.233546, 9.434941], [6.779383, 7.341864, 9.404805], [4.58068, 4.033304, 8.550519], [6.872939, -0.400815, 9.055592], [4.374255, 6.92864, 7.773064], [6.86449, 2.357973, 8.184282], [4.57531, -0.797668, 7.45826], [6.914552, 5.274691, 7.393265], [4.628065, 1.931709, 6.471973], [6.497307, 8.119538, 6.727947], [4.809019, 4.883215, 5.829719], [7.197059, 0.391445, 6.124174], [3.547017, 8.402768, 5.105979], [6.789511, 3.072298, 5.440832]]}}, {"cell": "Σ13(31-40) tilt boundary with one Mn", "site": "interstitial, 8 neighbours at 2.37–2.85 Å and the next at 3.18, +1.2 µB", "energy_from_the_grain_eV": 0.193, "dft_version": "0.2.0", "k_mesh": [4, 3, 2], "energy_eV": -284382.5803655023, "stress_GPa": [[-3.4632, -0.0935, -0.326], [-0.0935, -0.9484, -0.1472], [-0.326, -0.1472, -2.0308]], "total_site_moment_bohr_magnetons": -0.12, "start_made_by": "relaxation in the learned potential PET-MAD", "start_angstrom": {"symbols": ["Ti", "Ti", "Ti", "Ti", "Ti", "Ti", "Ti", "Ti", "Ti", "Ti", "Ti", "Ti", "Ti", "Ti", "Ti", "Ti", "Ti", "Ti", "Ti", "Ti", "Ti", "Ti", "Ti", "Ti", "Ti", "Ti", "Ti", "Ti", "Ti", "Ti", "Ti", "Ti", "Ti", "Ti", "Ti", "Ti", "Ti", "Ti", "Ti", "Ti", "Ti", "Ti", "Ti", "Ti", "Ti", "Ti", "Ti", "Ti", "Ti", "Ti", "Ti", "Ti", "Ti", "Ti", "Ti", "Ti", "Ti", "Ti", "Ti", "Ti", "Ti", "Ti", "Ti", "Ti", "Ti", "Ti", "Ti", "Ti", "Ti", "Ti", "Ti", "Ti", "Ti", "Ti", "Ti", "Ti", "Ti", "Ti", "Ti", "Ti", "Ti", "Ti", "Ti", "Ti", "Ti", "Ti", "Ti", "Ti", "Ti", "Ti", "Ti", "Ti", "Ti", "Ti", "Ti", "Ti", "Ti", "Ti", "Ti", "Ti", "Ti", "Ti", "Ti", "Ti", "Ti", "Ti", "Ti", "Ti", "Ti", "Ti", "Ti", "Ti", "Mn"], "cell": [[9.2738, 0.0, 0.0], [0.0, 10.582654, 0.0], [2.086605, -4.938572, 19.524311]], "positions": [[8.263797, 0.058335, 15.028722], [10.405495, 6.409433, 14.922962], [7.764408, 2.885418, 15.683824], [10.313965, -1.406524, 15.555496], [8.068871, 5.679105, 16.410196], [10.172209, 1.368486, 16.394896], [7.941433, -2.042784, 17.14584], [10.272136, 4.142552, 17.372591], [7.923618, 0.79401, 17.914666], [10.2851, -3.594235, 17.720959], [7.861533, 3.628508, 18.557144], [10.208399, -0.834752, 18.385828], [7.972385, -4.104446, 19.254355], [10.270993, 2.045098, 19.15296], [1.164842, 3.63212, 0.456682], [3.508374, 9.810102, 0.296666], [1.191473, 6.530925, 1.205232], [3.562625, 2.043665, 0.971977], [1.135417, 9.375713, 1.95479], [3.488618, 4.917825, 1.548414], [1.285792, 1.59886, 2.662108], [3.448477, 7.726255, 2.339198], [1.147532, 4.464571, 3.123286], [3.404532, 0.022776, 3.134778], [1.041495, 7.215349, 4.04087], [3.788439, 2.828345, 3.687074], [0.899631, -0.444002, 4.645707], [3.124879, 5.687538, 4.387216], [10.175314, 3.71752, 14.794231], [3.149904, -2.619816, 14.445983], [8.821726, 5.410395, 13.304388], [1.716433, 0.952968, 13.727331], [9.464022, -2.368184, 12.807206], [2.182334, 3.696675, 12.661279], [8.975776, 0.343904, 12.038319], [2.078924, 6.517355, 12.129617], [9.101333, 3.308965, 11.327521], [2.286469, -1.199591, 11.779357], [9.080462, 6.095422, 10.48718], [2.106475, 1.641699, 10.9273], [9.197006, -1.706152, 10.068548], [2.217257, 4.417677, 10.046712], [9.111917, 1.227637, 9.298703], [2.111795, 7.33402, 9.396893], [9.194627, 4.005172, 8.470739], [2.227526, -0.414689, 8.978229], [9.000596, 6.901454, 7.752057], [2.231013, 2.356185, 8.099384], [9.19951, -0.830345, 7.39221], [2.267476, 5.275982, 7.326798], [9.25472, 1.905848, 6.407941], [1.866099, 8.09994, 6.728036], [9.437595, 4.858893, 5.800215], [2.545223, 0.365224, 6.107283], [8.159828, 8.362476, 5.095675], [2.151385, 3.040864, 5.394685], [3.593335, 0.041599, 15.14678], [5.824904, 6.104635, 14.903115], [3.153034, 2.774146, 16.205001], [5.656443, -1.553538, 15.537354], [3.330116, 5.656062, 16.470682], [5.611582, 1.215962, 16.369552], [3.303617, -2.079118, 17.196371], [5.585141, 4.11333, 16.869897], [3.275324, 0.695709, 17.998616], [5.660412, -3.711026, 17.644999], [3.322359, 3.689858, 18.742666], [5.58917, -0.891384, 18.376619], [3.313341, -4.110163, 19.308948], [5.596774, 2.016212, 19.058146], [5.816359, 3.667197, 0.419205], [8.096263, 9.795135, 0.398172], [5.813248, 6.56391, 1.137835], [8.18333, 2.058941, 1.018736], [5.755825, 9.368035, 1.921018], [8.119516, 4.925389, 1.581584], [5.916318, 1.597374, 2.643478], [8.085149, 7.731324, 2.392353], [5.781542, 4.476214, 3.109394], [8.027118, 0.019174, 3.166084], [5.673556, 7.222187, 4.01218], [8.419577, 2.82581, 3.707897], [5.530897, -0.439308, 4.64563], [7.754229, 5.68071, 4.407018], [4.454912, 2.64769, 14.098507], [7.773386, -2.657011, 14.411101], [4.067147, 5.335314, 13.492476], [6.424884, 0.74825, 13.684312], [4.792782, -2.427548, 12.800817], [6.758568, 3.692771, 13.120561], [4.359614, 0.43135, 12.14274], [6.724404, 6.442401, 12.110776], [4.536706, 3.301488, 11.324242], [6.883749, -1.295177, 11.706378], [4.415287, 6.058918, 10.576596], [6.777605, 1.664642, 11.020589], [4.534228, -1.66217, 10.106081], [6.844173, 4.460686, 10.122869], [4.492249, 1.221547, 9.355402], [6.712007, 7.320683, 9.41175], [4.57588, 4.029691, 8.491576], [6.87031, -0.420424, 9.010854], [4.36429, 6.897014, 7.758412], [6.846016, 2.360029, 8.146023], [4.563525, -0.825663, 7.412322], [6.9058, 5.273887, 7.342269], [4.620689, 1.908812, 6.416085], [6.492462, 8.097467, 6.732196], [4.800752, 4.860506, 5.79934], [7.171675, 0.370414, 6.130915], [3.529418, 8.370963, 5.076586], [6.782828, 3.0468, 5.411465], [8.765428, 2.218942, 13.526781]]}, "relaxed_by_dft_angstrom": {"symbols": ["Ti", "Ti", "Ti", "Ti", "Ti", "Ti", "Ti", "Ti", "Ti", "Ti", "Ti", "Ti", "Ti", "Ti", "Ti", "Ti", "Ti", "Ti", "Ti", "Ti", "Ti", "Ti", "Ti", "Ti", "Ti", "Ti", "Ti", "Ti", "Ti", "Ti", "Ti", "Ti", "Ti", "Ti", "Ti", "Ti", "Ti", "Ti", "Ti", "Ti", "Ti", "Ti", "Ti", "Ti", "Ti", "Ti", "Ti", "Ti", "Ti", "Ti", "Ti", "Ti", "Ti", "Ti", "Ti", "Ti", "Ti", "Ti", "Ti", "Ti", "Ti", "Ti", "Ti", "Ti", "Ti", "Ti", "Ti", "Ti", "Ti", "Ti", "Ti", "Ti", "Ti", "Ti", "Ti", "Ti", "Ti", "Ti", "Ti", "Ti", "Ti", "Ti", "Ti", "Ti", "Ti", "Ti", "Ti", "Ti", "Ti", "Ti", "Ti", "Ti", "Ti", "Ti", "Ti", "Ti", "Ti", "Ti", "Ti", "Ti", "Ti", "Ti", "Ti", "Ti", "Ti", "Ti", "Ti", "Ti", "Ti", "Ti", "Ti", "Ti", "Mn"], "cell": [[9.2738, 0.0, 0.0], [0.0, 10.582654, 0.0], [2.086605, -4.938572, 19.524311]], "positions": [[8.26672, 0.079873, 15.008929], [10.42195, 6.448527, 14.922935], [7.749656, 2.906087, 15.705688], [10.309493, -1.381076, 15.541968], [8.07922, 5.667456, 16.358422], [10.210475, 1.34299, 16.39178], [7.956101, -2.021011, 17.144761], [10.190177, 4.107093, 17.262592], [7.933766, 0.801855, 17.937211], [10.273745, -3.618122, 17.738859], [7.829237, 3.648782, 18.584593], [10.213781, -0.824419, 18.405089], [7.951401, -4.100959, 19.278529], [10.255602, 2.063136, 19.163137], [1.168506, 3.65223, 0.470151], [3.482708, 9.816182, 0.30183], [1.191955, 6.5521, 1.21037], [3.568466, 2.05809, 0.976304], [1.121281, 9.391392, 1.951533], [3.492682, 4.920228, 1.54606], [1.2923, 1.615718, 2.661579], [3.44297, 7.740335, 2.350337], [1.151922, 4.484641, 3.128852], [3.403147, 0.034699, 3.133376], [1.044265, 7.23333, 4.064869], [3.788472, 2.832608, 3.687981], [0.905035, -0.437229, 4.641764], [3.136079, 5.689897, 4.374635], [10.180667, 3.709103, 14.805513], [3.150963, -2.577807, 14.458993], [8.770012, 5.412091, 13.363877], [1.738963, 0.925133, 13.724332], [9.446594, -2.392101, 12.797542], [2.204033, 3.715193, 12.651982], [8.997431, 0.329841, 12.046663], [2.08225, 6.480515, 12.148231], [9.093408, 3.31727, 11.322731], [2.286496, -1.23164, 11.794381], [9.105789, 6.074545, 10.491899], [2.103856, 1.630809, 10.925591], [9.18921, -1.704673, 10.059005], [2.235961, 4.386997, 10.031905], [9.107492, 1.228289, 9.284497], [2.130302, 7.32827, 9.416306], [9.206526, 4.010301, 8.444475], [2.221527, -0.422899, 8.989434], [9.006285, 6.91058, 7.757976], [2.228296, 2.338282, 8.079914], [9.19618, -0.814064, 7.387869], [2.2728, 5.293456, 7.31806], [9.253611, 1.918409, 6.381001], [1.887054, 8.104553, 6.753853], [9.437941, 4.874057, 5.799169], [2.545307, 0.360298, 6.097521], [8.160594, 8.35986, 5.110091], [2.156067, 3.044744, 5.395579], [3.613504, 0.07075, 15.140389], [5.88247, 6.055521, 14.860815], [3.124672, 2.803243, 16.097784], [5.650207, -1.584778, 15.569858], [3.332474, 5.658947, 16.485707], [5.628041, 1.217703, 16.374585], [3.278816, -2.064107, 17.211312], [5.545902, 4.098466, 16.87971], [3.277235, 0.732831, 18.001218], [5.672174, -3.700171, 17.628038], [3.290048, 3.686232, 18.705841], [5.594623, -0.893444, 18.374557], [3.321069, -4.095468, 19.316365], [5.584778, 2.021566, 19.065002], [5.825924, 3.660073, 0.432825], [8.08277, 9.812867, 0.391197], [5.810565, 6.571915, 1.155452], [8.197164, 2.060193, 1.021788], [5.739859, 9.368414, 1.934908], [8.115443, 4.940672, 1.585092], [5.918537, 1.604072, 2.635802], [8.085837, 7.745691, 2.406042], [5.78256, 4.479143, 3.11736], [8.025529, 0.034779, 3.176389], [5.677293, 7.219818, 4.021869], [8.412683, 2.837172, 3.695015], [5.530824, -0.434578, 4.643585], [7.759358, 5.682556, 4.406008], [4.520406, 2.651528, 14.097787], [7.765505, -2.640658, 14.413556], [3.944522, 5.32572, 13.612137], [6.399163, 0.703375, 13.693247], [4.802427, -2.45264, 12.802353], [6.756404, 3.692741, 13.128837], [4.360793, 0.412159, 12.127541], [6.749098, 6.409002, 12.097065], [4.556224, 3.288759, 11.314758], [6.894061, -1.30578, 11.703667], [4.408001, 6.025143, 10.600092], [6.774392, 1.623609, 10.99761], [4.525139, -1.68365, 10.111683], [6.863002, 4.466887, 10.076237], [4.483101, 1.224745, 9.344278], [6.720607, 7.314556, 9.429598], [4.581878, 4.018522, 8.467678], [6.85271, -0.4324, 8.991935], [4.376752, 6.887449, 7.792483], [6.850774, 2.356847, 8.137273], [4.543363, -0.82686, 7.405341], [6.913137, 5.282233, 7.323888], [4.624949, 1.904284, 6.408443], [6.494853, 8.097981, 6.747651], [4.794785, 4.866811, 5.80278], [7.166446, 0.366168, 6.129981], [3.540761, 8.363437, 5.082815], [6.777369, 3.040128, 5.407211], [8.830755, 2.17838, 13.512641]]}}, {"cell": "clean (10-11) twin boundary", "k_mesh": [4, 6, 1], "energy_eV": -210366.14538684112, "stress_GPa": [[1.9174, 0.0083, -0.1148], [0.0083, -0.379, 0.297], [-0.1148, 0.297, -0.4918]], "total_site_moment_bohr_magnetons": 0.0, "start_made_by": "relaxation in the learned potential PET-MAD", "start_angstrom": {"symbols": ["Ti", "Ti", "Ti", "Ti", "Ti", "Ti", "Ti", "Ti", "Ti", "Ti", "Ti", "Ti", "Ti", "Ti", "Ti", "Ti", "Ti", "Ti", "Ti", "Ti", "Ti", "Ti", "Ti", "Ti", "Ti", "Ti", "Ti", "Ti", "Ti", "Ti", "Ti", "Ti", "Ti", "Ti", "Ti", "Ti", "Ti", "Ti", "Ti", "Ti", "Ti", "Ti", "Ti", "Ti", "Ti", "Ti", "Ti", "Ti", "Ti", "Ti", "Ti", "Ti", "Ti", "Ti", "Ti", "Ti", "Ti", "Ti", "Ti", "Ti", "Ti", "Ti", "Ti", "Ti", "Ti", "Ti", "Ti", "Ti", "Ti", "Ti", "Ti", "Ti", "Ti", "Ti", "Ti", "Ti", "Ti", "Ti", "Ti", "Ti", "Ti", "Ti", "Ti", "Ti"], "cell": [[8.8053, -0.0, 0.0], [-1.46755, 5.287906, 0.0], [-0.073378, 0.969449, 31.313173]], "positions": [[3.486124, 5.436102, 23.640529], [3.490704, 1.723911, 25.576501], [2.013436, 4.234139, 25.853377], [0.542851, 2.951038, 27.968863], [3.483304, 5.728514, 27.950425], [2.016021, 4.259084, 30.094539], [0.551189, 1.717879, 30.318815], [3.560421, 4.540173, 1.024664], [2.095589, 1.998968, 1.24894], [0.628306, 0.529538, 3.393053], [3.568759, 3.307015, 3.374616], [2.098174, 2.023913, 5.490102], [3.556006, 4.534141, 5.766978], [0.625486, 0.82195, 7.702949], [2.029194, 2.969499, 23.308551], [0.556047, 1.35005, 21.420337], [3.504996, 4.187497, 21.060325], [2.030999, 2.549173, 19.199311], [2.048123, 5.394744, 18.825165], [3.50841, 3.748591, 16.974285], [2.059592, 1.309107, 16.595718], [2.052018, 4.948945, 14.74776], [0.6032, 2.509461, 14.369194], [2.063487, 0.863308, 12.518314], [2.080611, 3.708879, 12.144168], [0.606614, 2.070555, 10.283154], [3.555563, 4.908002, 9.923141], [2.082416, 3.288553, 8.034928], [6.421224, 5.436102, 23.640529], [6.425804, 1.723911, 25.576501], [4.948536, 4.234139, 25.853377], [3.477951, 2.951038, 27.968863], [6.418404, 5.728514, 27.950425], [4.951121, 4.259084, 30.094539], [3.486289, 1.717879, 30.318815], [6.495521, 4.540173, 1.024664], [5.030689, 1.998968, 1.24894], [3.563406, 0.529538, 3.393053], [6.503859, 3.307015, 3.374616], [5.033274, 2.023913, 5.490102], [6.491106, 4.534141, 5.766978], [3.560586, 0.82195, 7.702949], [4.964294, 2.969499, 23.308551], [3.491147, 1.35005, 21.420337], [6.440096, 4.187497, 21.060325], [4.966099, 2.549173, 19.199311], [4.983223, 5.394744, 18.825165], [6.44351, 3.748591, 16.974285], [4.994692, 1.309107, 16.595718], [4.987118, 4.948945, 14.74776], [3.5383, 2.509461, 14.369194], [4.998587, 0.863308, 12.518314], [5.015711, 3.708879, 12.144168], [3.541714, 2.070555, 10.283154], [6.490663, 4.908002, 9.923141], [5.017516, 3.288553, 8.034928], [0.551024, 5.436102, 23.640529], [0.555604, 1.723911, 25.576501], [-0.921664, 4.234139, 25.853377], [6.413051, 2.951038, 27.968863], [0.548204, 5.728514, 27.950425], [-0.919079, 4.259084, 30.094539], [6.421389, 1.717879, 30.318815], [0.625321, 4.540173, 1.024664], [7.965789, 1.998968, 1.24894], [6.498506, 0.529538, 3.393053], [0.633659, 3.307015, 3.374616], [7.968374, 2.023913, 5.490102], [0.620906, 4.534141, 5.766978], [6.495686, 0.82195, 7.702949], [7.899394, 2.969499, 23.308551], [6.426247, 1.35005, 21.420337], [0.569896, 4.187497, 21.060325], [7.901199, 2.549173, 19.199311], [-0.886977, 5.394744, 18.825165], [0.57331, 3.748591, 16.974285], [7.929792, 1.309107, 16.595718], [-0.883082, 4.948945, 14.74776], [6.4734, 2.509461, 14.369194], [7.933687, 0.863308, 12.518314], [-0.854489, 3.708879, 12.144168], [6.476814, 2.070555, 10.283154], [0.620463, 4.908002, 9.923141], [-0.852684, 3.288553, 8.034928]]}, "relaxed_by_dft_angstrom": {"symbols": ["Ti", "Ti", "Ti", "Ti", "Ti", "Ti", "Ti", "Ti", "Ti", "Ti", "Ti", "Ti", "Ti", "Ti", "Ti", "Ti", "Ti", "Ti", "Ti", "Ti", "Ti", "Ti", "Ti", "Ti", "Ti", "Ti", "Ti", "Ti", "Ti", "Ti", "Ti", "Ti", "Ti", "Ti", "Ti", "Ti", "Ti", "Ti", "Ti", "Ti", "Ti", "Ti", "Ti", "Ti", "Ti", "Ti", "Ti", "Ti", "Ti", "Ti", "Ti", "Ti", "Ti", "Ti", "Ti", "Ti", "Ti", "Ti", "Ti", "Ti", "Ti", "Ti", "Ti", "Ti", "Ti", "Ti", "Ti", "Ti", "Ti", "Ti", "Ti", "Ti", "Ti", "Ti", "Ti", "Ti", "Ti", "Ti", "Ti", "Ti", "Ti", "Ti", "Ti", "Ti"], "cell": [[8.8053, 0.0, 0.0], [-1.46755, 5.287906, 0.0], [-0.073378, 0.969449, 31.313173]], "positions": [[3.495286, 5.414456, 23.63594], [3.494652, 1.707471, 25.536297], [2.023453, 4.215751, 25.852533], [0.554068, 2.956346, 27.962268], [3.489871, 5.748814, 27.931642], [2.02027, 4.261156, 30.074581], [0.552258, 1.728696, 30.354635], [3.559352, 4.529356, 0.988843], [2.09134, 1.996896, 1.268897], [0.621739, 0.509238, 3.411836], [3.557542, 3.301706, 3.381211], [2.088157, 2.042301, 5.490946], [3.552058, 4.550581, 5.807181], [0.616324, 0.843596, 7.707539], [2.031868, 2.946477, 23.2965], [0.565775, 1.336462, 21.414758], [3.506016, 4.17412, 21.056302], [2.039961, 2.541914, 19.194436], [2.046486, 5.387071, 18.822816], [3.515363, 3.746804, 16.9704], [2.055124, 1.305577, 16.597514], [2.056486, 4.952475, 14.745965], [0.596247, 2.511248, 14.373079], [2.065124, 0.870981, 12.520663], [2.071649, 3.716138, 12.149042], [0.605594, 2.083932, 10.287177], [3.545835, 4.92159, 9.92872], [2.079742, 3.311575, 8.046978], [6.430386, 5.414456, 23.63594], [6.429752, 1.707471, 25.536297], [4.958553, 4.215751, 25.852533], [3.489168, 2.956346, 27.962268], [6.424971, 5.748814, 27.931642], [4.95537, 4.261156, 30.074581], [3.487358, 1.728696, 30.354635], [6.494452, 4.529356, 0.988843], [5.02644, 1.996896, 1.268897], [3.556839, 0.509238, 3.411836], [6.492642, 3.301706, 3.381211], [5.023257, 2.042301, 5.490946], [6.487158, 4.550581, 5.807181], [3.551424, 0.843596, 7.707539], [4.966968, 2.946477, 23.2965], [3.500875, 1.336462, 21.414758], [6.441116, 4.17412, 21.056302], [4.975061, 2.541914, 19.194436], [4.981586, 5.387071, 18.822816], [6.450463, 3.746804, 16.9704], [4.990224, 1.305577, 16.597514], [4.991586, 4.952475, 14.745965], [3.531347, 2.511248, 14.373079], [5.000224, 0.870981, 12.520663], [5.006749, 3.716138, 12.149042], [3.540694, 2.083932, 10.287177], [6.480935, 4.92159, 9.92872], [5.014842, 3.311575, 8.046978], [0.560186, 5.414456, 23.63594], [0.559552, 1.707471, 25.536297], [-0.911647, 4.215751, 25.852533], [6.424268, 2.956346, 27.962268], [0.554771, 5.748814, 27.931642], [-0.91483, 4.261156, 30.074581], [6.422458, 1.728696, 30.354635], [0.624252, 4.529356, 0.988843], [7.96154, 1.996896, 1.268897], [6.491939, 0.509238, 3.411836], [0.622442, 3.301706, 3.381211], [7.958357, 2.042301, 5.490946], [0.616958, 4.550581, 5.807181], [6.486524, 0.843596, 7.707539], [7.902068, 2.946477, 23.2965], [6.435975, 1.336462, 21.414758], [0.570916, 4.17412, 21.056302], [7.910161, 2.541914, 19.194436], [-0.888614, 5.387071, 18.822816], [0.580263, 3.746804, 16.9704], [7.925324, 1.305577, 16.597514], [-0.878614, 4.952475, 14.745965], [6.466447, 2.511248, 14.373079], [7.935324, 0.870981, 12.520663], [-0.863451, 3.716138, 12.149042], [6.475794, 2.083932, 10.287177], [0.610735, 4.92159, 9.92872], [-0.855358, 3.311575, 8.046978]]}}, {"cell": "(10-11) twin boundary with one Mn", "site": "in place of one Ti, 0.6 Å from site 2, with like sites only 2.94 Å apart, 8 neighbours at 2.52–2.60 Å and the next at 3.29", "energy_from_the_grain_eV": 0.053, "dft_version": "0.2.0", "k_mesh": [4, 6, 1], "energy_eV": -211765.62847341754, "stress_GPa": [[2.3139, -0.1495, -0.1265], [-0.1495, 0.3229, 0.348], [-0.1265, 0.348, 0.2246]], "total_site_moment_bohr_magnetons": 0.0, "start_made_by": "relaxation in the learned potential PET-MAD", "start_angstrom": {"symbols": ["Ti", "Ti", "Ti", "Ti", "Ti", "Ti", "Ti", "Ti", "Ti", "Ti", "Ti", "Ti", "Ti", "Ti", "Ti", "Ti", "Ti", "Ti", "Ti", "Ti", "Ti", "Ti", "Ti", "Ti", "Ti", "Ti", "Ti", "Ti", "Ti", "Ti", "Ti", "Ti", "Ti", "Ti", "Ti", "Ti", "Ti", "Ti", "Ti", "Ti", "Ti", "Ti", "Ti", "Ti", "Ti", "Ti", "Ti", "Ti", "Ti", "Ti", "Ti", "Ti", "Ti", "Ti", "Ti", "Ti", "Ti", "Ti", "Ti", "Ti", "Ti", "Ti", "Ti", "Ti", "Ti", "Ti", "Mn", "Ti", "Ti", "Ti", "Ti", "Ti", "Ti", "Ti", "Ti", "Ti", "Ti", "Ti", "Ti", "Ti", "Ti", "Ti", "Ti", "Ti"], "cell": [[8.8053, 0.0, 0.0], [-1.46755, 5.287906, 0.0], [-0.073378, 0.969449, 31.313173]], "positions": [[3.472546, 5.418391, 23.654828], [3.482324, 1.707405, 25.581351], [2.00994, 4.214868, 25.888545], [0.529933, 2.958953, 28.014031], [3.473051, 5.750563, 28.011741], [1.96864, 4.250626, 30.134109], [0.542628, 1.718607, 30.417506], [3.518383, 4.540735, 1.007217], [2.135361, 2.040136, 1.358924], [0.598323, 0.729052, 3.402148], [3.804619, 3.318441, 3.383167], [2.131926, 2.087198, 5.417157], [3.508747, 4.56129, 5.782184], [0.615983, 0.817793, 7.670353], [2.011627, 2.946753, 23.326478], [0.546124, 1.339271, 21.428723], [3.483961, 4.17462, 21.072106], [2.018382, 2.54498, 19.196672], [2.023349, 5.386603, 18.83057], [3.493192, 3.748796, 16.963734], [2.031695, 1.303571, 16.594089], [2.036437, 4.953692, 14.727631], [0.570968, 2.509263, 14.361475], [2.04224, 0.872017, 12.499823], [2.048295, 3.710449, 12.127174], [0.581981, 2.081263, 10.247892], [3.515702, 4.918991, 9.872784], [2.019421, 3.30335, 7.988859], [6.411439, 5.417204, 23.659818], [6.404647, 1.709857, 25.564034], [4.932456, 4.222277, 25.882331], [3.467052, 2.96101, 28.013236], [6.402309, 5.748135, 27.980335], [4.94652, 4.242902, 30.147516], [3.434287, 1.737218, 30.428207], [6.439149, 4.51436, 1.074221], [5.051591, 2.02111, 1.365581], [3.538821, 0.453785, 3.420282], [7.537737, 3.273033, 3.399822], [5.056101, 2.071802, 5.416098], [6.445827, 4.528494, 5.749176], [3.497204, 0.846509, 7.644829], [4.943621, 2.947402, 23.323631], [3.478858, 1.340163, 21.427116], [6.418954, 4.175281, 21.072815], [4.954543, 2.54478, 19.197841], [4.959386, 5.386453, 18.829908], [6.428681, 3.748932, 16.96165], [4.966643, 1.303807, 16.596232], [4.967256, 4.953534, 14.727671], [3.508668, 2.507705, 14.361986], [4.970826, 0.870802, 12.483157], [4.97569, 3.714925, 12.12469], [3.514939, 2.085269, 10.236155], [6.449466, 4.915173, 9.894655], [4.98807, 3.297924, 7.987718], [0.540533, 5.417839, 23.665894], [0.535848, 1.709858, 25.57498], [-0.933983, 4.217639, 25.88481], [6.398139, 2.960564, 27.990188], [0.539191, 5.75094, 27.974494], [-0.922352, 4.269757, 30.111054], [6.415181, 1.720329, 30.374725], [0.541507, 4.474884, 1.220315], [7.945042, 1.97354, 1.215564], [6.540108, 0.514695, 3.431847], [1.272431, 3.29035, 3.399136], [7.960133, 2.009117, 5.556479], [0.522828, 4.512544, 5.580403], [6.468133, 0.837047, 7.684336], [7.882593, 2.947214, 23.323024], [6.415334, 1.34068, 21.428152], [0.549894, 4.174342, 21.076191], [7.889058, 2.54484, 19.197731], [-0.910981, 5.386488, 18.83011], [0.559467, 3.748532, 16.963883], [7.901306, 1.304205, 16.593655], [-0.902073, 4.95238, 14.729177], [6.43915, 2.508418, 14.355668], [7.915338, 0.869312, 12.495775], [-0.888176, 3.710744, 12.126592], [6.447464, 2.080218, 10.261037], [0.590234, 4.916293, 9.90796], [-0.863353, 3.313534, 8.022792]]}, "relaxed_by_dft_angstrom": {"symbols": ["Ti", "Ti", "Ti", "Ti", "Ti", "Ti", "Ti", "Ti", "Ti", "Ti", "Ti", "Ti", "Ti", "Ti", "Ti", "Ti", "Ti", "Ti", "Ti", "Ti", "Ti", "Ti", "Ti", "Ti", "Ti", "Ti", "Ti", "Ti", "Ti", "Ti", "Ti", "Ti", "Ti", "Ti", "Ti", "Ti", "Ti", "Ti", "Ti", "Ti", "Ti", "Ti", "Ti", "Ti", "Ti", "Ti", "Ti", "Ti", "Ti", "Ti", "Ti", "Ti", "Ti", "Ti", "Ti", "Ti", "Ti", "Ti", "Ti", "Ti", "Ti", "Ti", "Ti", "Ti", "Ti", "Ti", "Mn", "Ti", "Ti", "Ti", "Ti", "Ti", "Ti", "Ti", "Ti", "Ti", "Ti", "Ti", "Ti", "Ti", "Ti", "Ti", "Ti", "Ti"], "cell": [[8.8053, 0.0, 0.0], [-1.46755, 5.287906, 0.0], [-0.073378, 0.969449, 31.313173]], "positions": [[3.470651, 5.4121, 23.654396], [3.480415, 1.704179, 25.57436], [2.00624, 4.209472, 25.886146], [0.531216, 2.945641, 28.013614], [3.464667, 5.741884, 28.009075], [1.948999, 4.254013, 30.140428], [0.565269, 1.709296, 30.409587], [3.5312, 4.551278, 0.999776], [2.175941, 2.042388, 1.341056], [0.604656, 0.818488, 3.393922], [3.772175, 3.337779, 3.379844], [2.174382, 2.087834, 5.420449], [3.526498, 4.58063, 5.792394], [0.625717, 0.828362, 7.670675], [2.013974, 2.938132, 23.323476], [0.545809, 1.330996, 21.429286], [3.486728, 4.167307, 21.072012], [2.019654, 2.538762, 19.199697], [2.025374, 5.381852, 18.833257], [3.4919, 3.744357, 16.96806], [2.030628, 1.300093, 16.596437], [2.036319, 4.95328, 14.732028], [0.568195, 2.510089, 14.369478], [2.037577, 0.873294, 12.509392], [2.04102, 3.705747, 12.133374], [0.572779, 2.081406, 10.250079], [3.521108, 4.919722, 9.870556], [2.009081, 3.308779, 7.991421], [6.412348, 5.410845, 23.660938], [6.403327, 1.707834, 25.558927], [4.928809, 4.218558, 25.883561], [3.454269, 2.951714, 28.009831], [6.38634, 5.747035, 27.975324], [4.928636, 4.225107, 30.144566], [3.442343, 1.722426, 30.417088], [6.431716, 4.502325, 1.052885], [5.088187, 2.019945, 1.360605], [3.559916, 0.470413, 3.405935], [7.474291, 3.296439, 3.390919], [5.082812, 2.075415, 5.405957], [6.443968, 4.524426, 5.763554], [3.501775, 0.828898, 7.653355], [4.944569, 2.943079, 23.322685], [3.481058, 1.331871, 21.428846], [6.421746, 4.167665, 21.074658], [4.956993, 2.538385, 19.201338], [4.961507, 5.380266, 18.832568], [6.42909, 3.744914, 16.962646], [4.965928, 1.301625, 16.602194], [4.964139, 4.952615, 14.735321], [3.507967, 2.507331, 14.366767], [4.959783, 0.869071, 12.481949], [4.973387, 3.716467, 12.136371], [3.509071, 2.093608, 10.2388], [6.437653, 4.917262, 9.905329], [4.980572, 3.290257, 7.985541], [0.538852, 5.408667, 23.666724], [0.536604, 1.711506, 25.571531], [-0.939864, 4.217869, 25.892263], [6.387372, 2.956893, 27.986511], [0.537096, 5.73943, 27.969157], [-0.936717, 4.267695, 30.07901], [6.426939, 1.713312, 30.352228], [0.535694, 4.496564, 1.23395], [7.962283, 1.962852, 1.187529], [6.559287, 0.541426, 3.413368], [1.253442, 3.294457, 3.390327], [7.964242, 2.000944, 5.573985], [0.516336, 4.521604, 5.566411], [6.489685, 0.845771, 7.710825], [7.884197, 2.941149, 23.324959], [6.416106, 1.332308, 21.431526], [0.552066, 4.166726, 21.076382], [7.889496, 2.537653, 19.200732], [-0.909772, 5.380444, 18.832551], [0.560215, 3.745324, 16.968734], [7.902102, 1.302118, 16.597321], [-0.907348, 4.950761, 14.732442], [6.434384, 2.505314, 14.356043], [7.913773, 0.875701, 12.498868], [-0.887589, 3.714018, 12.127968], [6.438054, 2.08853, 10.272579], [0.597739, 4.922107, 9.925147], [-0.870529, 3.329729, 8.04615]]}}, {"cell": "(10-11) twin boundary with one Mn", "site": "in place of one Ti, 0.4 Å from site 5, with like sites only 2.82 Å apart, 8 neighbours at 2.50–2.81 Å and the next at 3.19", "energy_from_the_grain_eV": 0.566, "dft_version": "0.2.0", "k_mesh": [4, 6, 1], "energy_eV": -211765.11741773365, "stress_GPa": [[2.0108, -0.5093, -0.8408], [-0.5093, 0.7066, 0.12], [-0.8408, 0.12, 0.1724]], "total_site_moment_bohr_magnetons": -0.01, "start_made_by": "relaxation in the learned potential PET-MAD", "start_angstrom": {"symbols": ["Ti", "Ti", "Ti", "Ti", "Ti", "Mn", "Ti", "Ti", "Ti", "Ti", "Ti", "Ti", "Ti", "Ti", "Ti", "Ti", "Ti", "Ti", "Ti", "Ti", "Ti", "Ti", "Ti", "Ti", "Ti", "Ti", "Ti", "Ti", "Ti", "Ti", "Ti", "Ti", "Ti", "Ti", "Ti", "Ti", "Ti", "Ti", "Ti", "Ti", "Ti", "Ti", "Ti", "Ti", "Ti", "Ti", "Ti", "Ti", "Ti", "Ti", "Ti", "Ti", "Ti", "Ti", "Ti", "Ti", "Ti", "Ti", "Ti", "Ti", "Ti", "Ti", "Ti", "Ti", "Ti", "Ti", "Ti", "Ti", "Ti", "Ti", "Ti", "Ti", "Ti", "Ti", "Ti", "Ti", "Ti", "Ti", "Ti", "Ti", "Ti", "Ti", "Ti", "Ti"], "cell": [[8.8053, 0.0, 0.0], [-1.46755, 5.287906, 0.0], [-0.073378, 0.969449, 31.313173]], "positions": [[3.305054, 5.401188, 23.78359], [3.176798, 1.702683, 25.631186], [1.673475, 4.175721, 25.84496], [0.102642, 2.691914, 27.813968], [3.245769, 5.838508, 27.642616], [1.603078, 4.317449, 30.158158], [0.835394, 1.869726, 30.303675], [3.757786, 4.614087, 1.083134], [2.458071, 2.098953, 0.997059], [0.888481, 0.545784, 3.352186], [3.759559, 3.317869, 3.376715], [2.286161, 2.078036, 5.481488], [3.74858, 4.574498, 5.800723], [0.78933, 0.860373, 7.690864], [1.957082, 2.912553, 23.287511], [0.408968, 1.315536, 21.492515], [3.426022, 4.161582, 21.118599], [1.961715, 2.518123, 19.234584], [2.017693, 5.368125, 18.838854], [3.478724, 3.733063, 16.983252], [2.058819, 1.296062, 16.619795], [2.065169, 4.950044, 14.757854], [0.65161, 2.509482, 14.386794], [2.121587, 0.877417, 12.521995], [2.169402, 3.721266, 12.148672], [0.704249, 2.098171, 10.274675], [3.684414, 4.934645, 9.918019], [2.218915, 3.332467, 8.038154], [6.201297, 5.369576, 23.662753], [6.39621, 1.664677, 25.652831], [4.72468, 4.074175, 25.948514], [2.745892, 3.146606, 28.224677], [6.026208, 5.711409, 28.081544], [4.31677, 4.381184, 30.1293], [3.800323, 1.472532, 30.252931], [6.724995, 4.509904, 0.917437], [5.248865, 2.082583, 1.262879], [3.760494, 0.55433, 3.399877], [6.730464, 3.359289, 3.352569], [5.24307, 2.060912, 5.455252], [6.66447, 4.580347, 5.784195], [3.719933, 0.865118, 7.686121], [4.82303, 2.924861, 23.31661], [3.371979, 1.301537, 21.436618], [6.367384, 4.146988, 21.084401], [4.882532, 2.527923, 19.227138], [4.93286, 5.369468, 18.849362], [6.411838, 3.737054, 16.990733], [5.000752, 1.295633, 16.616811], [5.000161, 4.94998, 14.753218], [3.584901, 2.508022, 14.379701], [5.05714, 0.875889, 12.519114], [5.105227, 3.72166, 12.148316], [3.646881, 2.097717, 10.276209], [6.620993, 4.931005, 9.919053], [5.159827, 3.332946, 8.023301], [0.414435, 5.347364, 23.618893], [0.409027, 1.680344, 25.334184], [-1.252967, 4.275137, 26.084487], [5.929374, 2.917602, 28.14116], [0.53649, 5.571041, 28.068636], [-1.053337, 4.263055, 29.9923], [6.66676, 1.774931, 30.564892], [0.806961, 4.51399, 0.844863], [8.283151, 2.04054, 1.206235], [6.726243, 0.554703, 3.331318], [0.88175, 3.338308, 3.315924], [8.163574, 2.070188, 5.439733], [0.796194, 4.579998, 5.749216], [6.66101, 0.868295, 7.696212], [7.722519, 2.93584, 23.373402], [6.309766, 1.306092, 21.45635], [0.465882, 4.150662, 21.051031], [7.820211, 2.51999, 19.211052], [-0.932225, 5.372855, 18.857292], [0.538865, 3.736428, 16.997761], [7.932241, 1.295289, 16.611101], [-0.86803, 4.949717, 14.756848], [6.518777, 2.50875, 14.382718], [7.993894, 0.876661, 12.520581], [-0.764864, 3.720663, 12.153364], [6.582669, 2.096822, 10.278912], [0.745037, 4.936627, 9.923501], [-0.702652, 3.333311, 8.012937]]}, "relaxed_by_dft_angstrom": {"symbols": ["Ti", "Ti", "Ti", "Ti", "Ti", "Mn", "Ti", "Ti", "Ti", "Ti", "Ti", "Ti", "Ti", "Ti", "Ti", "Ti", "Ti", "Ti", "Ti", "Ti", "Ti", "Ti", "Ti", "Ti", "Ti", "Ti", "Ti", "Ti", "Ti", "Ti", "Ti", "Ti", "Ti", "Ti", "Ti", "Ti", "Ti", "Ti", "Ti", "Ti", "Ti", "Ti", "Ti", "Ti", "Ti", "Ti", "Ti", "Ti", "Ti", "Ti", "Ti", "Ti", "Ti", "Ti", "Ti", "Ti", "Ti", "Ti", "Ti", "Ti", "Ti", "Ti", "Ti", "Ti", "Ti", "Ti", "Ti", "Ti", "Ti", "Ti", "Ti", "Ti", "Ti", "Ti", "Ti", "Ti", "Ti", "Ti", "Ti", "Ti", "Ti", "Ti", "Ti", "Ti"], "cell": [[8.8053, 0.0, 0.0], [-1.46755, 5.287906, 0.0], [-0.073378, 0.969449, 31.313173]], "positions": [[3.30248, 5.41341, 23.796127], [3.202089, 1.711472, 25.68804], [1.674906, 4.189127, 25.850583], [0.122074, 2.652973, 27.876726], [3.261558, 5.751449, 27.662879], [1.596763, 4.307005, 30.16517], [0.80845, 1.874771, 30.315], [3.74601, 4.65519, 1.092219], [2.471949, 2.093055, 1.004077], [0.86345, 0.56048, 3.360294], [3.760504, 3.336596, 3.37812], [2.283187, 2.092264, 5.48371], [3.723106, 4.587054, 5.797237], [0.78338, 0.866612, 7.689729], [2.0053, 2.895406, 23.322601], [0.430199, 1.327196, 21.511769], [3.411677, 4.166301, 21.13674], [1.993693, 2.508327, 19.212931], [2.042295, 5.357745, 18.834715], [3.485442, 3.732343, 16.964046], [2.04775, 1.295032, 16.608199], [2.067846, 4.954737, 14.753182], [0.642023, 2.513898, 14.390868], [2.107987, 0.8857, 12.518935], [2.150802, 3.726838, 12.148574], [0.690409, 2.10535, 10.269226], [3.671309, 4.943057, 9.912631], [2.198019, 3.346006, 8.035582], [6.205076, 5.381665, 23.645434], [6.403587, 1.632208, 25.657286], [4.759304, 4.043321, 25.852354], [2.815456, 3.10807, 28.262622], [6.0378, 5.659689, 28.054058], [4.407332, 4.368898, 30.171379], [3.765692, 1.429496, 30.228192], [6.678856, 4.534988, 0.9457], [5.257824, 2.110351, 1.309613], [3.740297, 0.560059, 3.409659], [6.746684, 3.368529, 3.358043], [5.230143, 2.075798, 5.449476], [6.653226, 4.583267, 5.786309], [3.705161, 0.874176, 7.687089], [4.856701, 2.919044, 23.249033], [3.376084, 1.304111, 21.410409], [6.416488, 4.133453, 21.08454], [4.893504, 2.536089, 19.242074], [4.935204, 5.36612, 18.827537], [6.428953, 3.73508, 16.984032], [4.995074, 1.298397, 16.628236], [4.993182, 4.957354, 14.752039], [3.579889, 2.51008, 14.372485], [5.046233, 0.882156, 12.507143], [5.092666, 3.729184, 12.151352], [3.631307, 2.109432, 10.275152], [6.602309, 4.939992, 9.917469], [5.141915, 3.339984, 8.018111], [0.456021, 5.317313, 23.599141], [0.438337, 1.672295, 25.375899], [-1.2331, 4.244247, 26.085329], [5.89105, 2.91401, 28.104401], [0.538866, 5.553414, 28.061768], [-1.060209, 4.298348, 30.00207], [6.641101, 1.798504, 30.479961], [0.758203, 4.505048, 0.867569], [8.233216, 2.039165, 1.209192], [6.71274, 0.556197, 3.376253], [0.879969, 3.355342, 3.313681], [8.163386, 2.078153, 5.450566], [0.7779, 4.590343, 5.750029], [6.651624, 0.877328, 7.693895], [7.717163, 2.947689, 23.403734], [6.357935, 1.27747, 21.423309], [0.490773, 4.143993, 21.021843], [7.834182, 2.518347, 19.188665], [-0.93464, 5.374803, 18.876253], [0.53991, 3.744783, 16.99946], [7.940923, 1.292034, 16.60211], [-0.870622, 4.950858, 14.739922], [6.501607, 2.511424, 14.380058], [7.984895, 0.88487, 12.516445], [-0.777846, 3.726437, 12.146004], [6.562893, 2.106284, 10.276419], [0.73379, 4.94534, 9.927404], [-0.716192, 3.339428, 8.019844]]}}, {"cell": "(10-11) twin boundary with one Mn", "site": "in place of one Ti, 0.5 Å from site 6, with like sites only 2.94 Å apart, 8 neighbours at 2.45–2.84 Å and the next at 3.17", "energy_from_the_grain_eV": 0.58, "dft_version": "0.2.0", "k_mesh": [4, 6, 1], "energy_eV": -211765.1107009684, "stress_GPa": [[1.9665, -0.4155, 0.2853], [-0.4155, 1.034, 0.4565], [0.2853, 0.4565, -0.0102]], "total_site_moment_bohr_magnetons": 0.3, "start_made_by": "relaxation in the learned potential PET-MAD", "start_angstrom": {"symbols": ["Ti", "Ti", "Ti", "Ti", "Ti", "Ti", "Ti", "Ti", "Ti", "Ti", "Ti", "Ti", "Ti", "Ti", "Ti", "Ti", "Ti", "Ti", "Ti", "Ti", "Ti", "Ti", "Ti", "Ti", "Ti", "Ti", "Ti", "Ti", "Ti", "Ti", "Ti", "Ti", "Ti", "Ti", "Ti", "Ti", "Ti", "Ti", "Ti", "Ti", "Ti", "Ti", "Ti", "Ti", "Ti", "Ti", "Ti", "Ti", "Ti", "Ti", "Ti", "Ti", "Ti", "Ti", "Ti", "Ti", "Ti", "Ti", "Ti", "Ti", "Ti", "Ti", "Ti", "Ti", "Ti", "Ti", "Ti", "Mn", "Ti", "Ti", "Ti", "Ti", "Ti", "Ti", "Ti", "Ti", "Ti", "Ti", "Ti", "Ti", "Ti", "Ti", "Ti", "Ti"], "cell": [[8.8053, 0.0, 0.0], [-1.46755, 5.287906, 0.0], [-0.073378, 0.969449, 31.313173]], "positions": [[3.48797, 5.394453, 23.678618], [3.423271, 1.72621, 25.50353], [1.973691, 4.232305, 25.818894], [0.547731, 3.00403, 27.916377], [3.411207, 5.796488, 27.831507], [2.14196, 4.157698, 30.286213], [0.497474, 1.774328, 30.225724], [3.473052, 4.64117, 1.161238], [2.528642, 1.978855, 1.68697], [0.68192, 0.741765, 3.563744], [4.281791, 3.375429, 3.541827], [2.310829, 2.122282, 5.38232], [3.435155, 4.499209, 6.056279], [0.52028, 0.878026, 7.578257], [1.982093, 2.939346, 23.271181], [0.509985, 1.314582, 21.40987], [3.449516, 4.151968, 21.066914], [1.980914, 2.511312, 19.197721], [1.963949, 5.357347, 18.822537], [3.422627, 3.71461, 16.947167], [1.945161, 1.269924, 16.594196], [1.931077, 4.918879, 14.705828], [0.465338, 2.468076, 14.369945], [1.904209, 0.838569, 12.455023], [1.891438, 3.682785, 12.089691], [0.387389, 2.050987, 10.190748], [3.354808, 4.881091, 9.874455], [1.825031, 3.290722, 7.961486], [6.398144, 5.38765, 23.673613], [6.434431, 1.696679, 25.584924], [4.962861, 4.162137, 25.935054], [3.421354, 3.009176, 27.967469], [6.513006, 5.706992, 27.895825], [4.934702, 4.404939, 29.879048], [3.801216, 1.754139, 30.285034], [6.867428, 4.48825, 1.201436], [5.143166, 2.248501, 1.153982], [4.048158, 0.551193, 3.679077], [7.335487, 3.173088, 3.733255], [5.711745, 1.969089, 5.627817], [6.225988, 4.880649, 5.629469], [3.447365, 0.885139, 7.631879], [4.93668, 2.928762, 23.323864], [3.468739, 1.312428, 21.4265], [6.377927, 4.145875, 21.07078], [4.909203, 2.51408, 19.184758], [4.892203, 5.355531, 18.819563], [6.358714, 3.71295, 16.951192], [4.871915, 1.270307, 16.57734], [4.877055, 4.912516, 14.719869], [3.381421, 2.475638, 14.338226], [4.854052, 0.826054, 12.493468], [4.832267, 3.673623, 12.104328], [3.344049, 2.030798, 10.245259], [6.358369, 4.847423, 9.949867], [4.873531, 3.243293, 8.104977], [0.52379, 5.399562, 23.608305], [0.568952, 1.700897, 25.524962], [-0.890063, 4.196383, 25.877072], [6.436656, 2.830542, 28.158207], [0.606165, 5.776856, 28.122259], [-1.005595, 4.291528, 30.115661], [6.617282, 1.759921, 30.807419], [0.701192, 4.721936, 0.694738], [8.527391, 2.058479, 1.246787], [6.72309, 0.637947, 2.993007], [1.132542, 3.637222, 3.225714], [8.443658, 2.04744, 5.612728], [0.42408, 4.483999, 5.756523], [6.41265, 0.756287, 7.841079], [7.856677, 2.921983, 23.311172], [6.390894, 1.308914, 21.422213], [0.497282, 4.152078, 21.034171], [7.839118, 2.513745, 19.183509], [-0.985784, 5.357297, 18.812289], [0.496415, 3.714731, 16.965623], [7.805511, 1.270732, 16.58121], [-0.985336, 4.917388, 14.737555], [6.319748, 2.469783, 14.346382], [7.809947, 0.829453, 12.505269], [-1.008185, 3.664346, 12.153421], [6.347463, 2.038747, 10.298176], [0.402534, 4.890072, 9.845524], [-1.163299, 3.276235, 7.750818]]}, "relaxed_by_dft_angstrom": {"symbols": ["Ti", "Ti", "Ti", "Ti", "Ti", "Ti", "Ti", "Ti", "Ti", "Ti", "Ti", "Ti", "Ti", "Ti", "Ti", "Ti", "Ti", "Ti", "Ti", "Ti", "Ti", "Ti", "Ti", "Ti", "Ti", "Ti", "Ti", "Ti", "Ti", "Ti", "Ti", "Ti", "Ti", "Ti", "Ti", "Ti", "Ti", "Ti", "Ti", "Ti", "Ti", "Ti", "Ti", "Ti", "Ti", "Ti", "Ti", "Ti", "Ti", "Ti", "Ti", "Ti", "Ti", "Ti", "Ti", "Ti", "Ti", "Ti", "Ti", "Ti", "Ti", "Ti", "Ti", "Ti", "Ti", "Ti", "Ti", "Mn", "Ti", "Ti", "Ti", "Ti", "Ti", "Ti", "Ti", "Ti", "Ti", "Ti", "Ti", "Ti", "Ti", "Ti", "Ti", "Ti"], "cell": [[8.8053, 0.0, 0.0], [-1.46755, 5.287906, 0.0], [-0.073378, 0.969449, 31.313173]], "positions": [[3.478367, 5.397748, 23.67733], [3.408471, 1.732919, 25.50725], [1.955428, 4.236087, 25.81148], [0.553482, 2.977228, 27.890973], [3.399644, 5.785012, 27.81243], [2.189686, 4.154339, 30.300008], [0.537805, 1.79401, 30.217946], [3.501184, 4.657719, 1.179855], [2.543963, 2.000493, 1.655361], [0.702436, 0.74328, 3.543606], [4.32997, 3.346963, 3.520269], [2.341289, 2.085209, 5.387956], [3.428471, 4.505221, 5.982971], [0.543894, 0.896923, 7.5896], [1.975098, 2.943137, 23.270146], [0.506361, 1.315564, 21.408931], [3.440311, 4.149852, 21.06971], [1.973142, 2.510308, 19.196692], [1.963555, 5.356844, 18.825279], [3.418184, 3.71618, 16.953194], [1.94337, 1.273549, 16.595113], [1.925005, 4.920319, 14.712927], [0.463519, 2.469394, 14.375585], [1.906915, 0.848155, 12.463625], [1.90102, 3.686715, 12.101932], [0.396855, 2.045104, 10.208108], [3.367837, 4.893733, 9.901487], [1.863105, 3.307975, 7.976225], [6.3878, 5.383039, 23.667496], [6.42207, 1.706833, 25.578952], [4.956673, 4.177004, 25.940289], [3.399756, 3.000309, 27.963151], [6.516218, 5.701535, 27.887675], [4.928147, 4.36884, 29.84984], [3.818584, 1.714211, 30.264948], [6.860145, 4.487291, 1.266935], [5.180267, 2.224089, 1.117812], [4.048026, 0.567251, 3.620089], [7.299045, 3.222065, 3.78102], [5.637046, 1.974056, 5.626678], [6.224357, 4.919609, 5.620711], [3.441015, 0.879806, 7.666239], [4.925514, 2.929962, 23.324316], [3.459331, 1.312453, 21.423677], [6.374205, 4.146469, 21.068289], [4.90201, 2.516877, 19.187103], [4.888581, 5.358097, 18.818151], [6.352305, 3.714494, 16.953883], [4.870506, 1.270806, 16.581407], [4.874077, 4.923724, 14.723804], [3.388702, 2.478546, 14.348427], [4.851937, 0.840227, 12.498879], [4.835683, 3.678959, 12.118683], [3.34646, 2.043902, 10.252408], [6.344337, 4.865831, 9.950258], [4.86333, 3.239064, 8.100135], [0.519517, 5.397644, 23.595666], [0.567853, 1.687368, 25.518627], [-0.897816, 4.182335, 25.862643], [6.460834, 2.845508, 28.125212], [0.606582, 5.726444, 28.170455], [-1.048302, 4.300394, 30.15481], [6.655516, 1.721685, 30.718767], [0.708489, 4.666726, 0.718641], [8.529245, 2.043433, 1.255841], [6.73346, 0.666902, 3.014748], [1.083038, 3.608185, 3.24599], [8.472944, 2.036164, 5.61062], [0.430002, 4.482716, 5.746862], [6.382122, 0.759599, 7.839869], [7.854004, 2.918039, 23.300757], [6.379401, 1.306501, 21.418512], [0.49358, 4.152687, 21.029075], [7.832162, 2.51358, 19.186428], [-0.990374, 5.357222, 18.814105], [0.491044, 3.71862, 16.969745], [7.807873, 1.275405, 16.585418], [-0.988259, 4.919851, 14.7427], [6.323097, 2.479846, 14.349626], [7.801682, 0.83984, 12.512092], [-1.001485, 3.679441, 12.159076], [6.344153, 2.05892, 10.311637], [0.421088, 4.87814, 9.858259], [-1.171484, 3.285323, 7.754504]]}}, {"cell": "clean Σ7(0001) twist boundary", "k_mesh": [5, 5, 1], "energy_eV": -210364.32520815844, "stress_GPa": [[0.4088, 0.0046, 0.0438], [0.0046, 0.4026, -0.0083], [0.0438, -0.0083, -0.0734]], "total_site_moment_bohr_magnetons": 0.0, "start_made_by": "relaxation in the learned potential PET-MAD", "start_angstrom": {"symbols": ["Ti", "Ti", "Ti", "Ti", "Ti", "Ti", "Ti", "Ti", "Ti", "Ti", "Ti", "Ti", "Ti", "Ti", "Ti", "Ti", "Ti", "Ti", "Ti", "Ti", "Ti", "Ti", "Ti", "Ti", "Ti", "Ti", "Ti", "Ti", "Ti", "Ti", "Ti", "Ti", "Ti", "Ti", "Ti", "Ti", "Ti", "Ti", "Ti", "Ti", "Ti", "Ti", "Ti", "Ti", "Ti", "Ti", "Ti", "Ti", "Ti", "Ti", "Ti", "Ti", "Ti", "Ti", "Ti", "Ti", "Ti", "Ti", "Ti", "Ti", "Ti", "Ti", "Ti", "Ti", "Ti", "Ti", "Ti", "Ti", "Ti", "Ti", "Ti", "Ti", "Ti", "Ti", "Ti", "Ti", "Ti", "Ti", "Ti", "Ti", "Ti", "Ti", "Ti", "Ti"], "cell": [[7.33775, 2.541871, 0.0], [1.46755, 7.625613, 0.0], [-0.807153, 4.109358, 27.962689]], "positions": [[0.026623, 4.550749, 22.176398], [5.825414, 6.242931, 24.492771], [1.443164, 7.153359, 22.154396], [-0.039264, 6.23098, 24.472934], [2.839313, 9.519885, 22.172895], [1.373653, 8.772107, 24.494245], [2.772875, 4.527202, 22.146873], [2.87773, 11.276286, 24.491378], [4.385766, 6.988224, 22.151148], [2.867953, 6.221687, 24.470263], [5.801226, 9.612466, 22.259482], [4.328165, 8.735731, 24.47146], [7.204472, 12.22364, 22.175711], [5.783534, 11.327519, 24.471704], [-0.05712, 4.52746, 26.816563], [8.087363, 9.731562, 1.180415], [1.414667, 7.071048, 26.822029], [0.752149, 2.10999, 1.174958], [2.874695, 9.606024, 26.821847], [2.220345, 4.650887, 1.187647], [4.339095, 12.153985, 26.8162], [3.68633, 7.198532, 1.180938], [4.343913, 7.060491, 26.81604], [3.691148, 2.105037, 1.180778], [5.809898, 9.608135, 26.809331], [5.155548, 4.652999, 1.175131], [7.278094, 12.149033, 26.82202], [6.615577, 7.187975, 1.174949], [2.20483, 8.016091, 3.504207], [8.003621, 9.708273, 5.82058], [2.246709, 2.931503, 3.525274], [0.825771, 2.035382, 5.821267], [3.702078, 5.523291, 3.525518], [2.229017, 4.646557, 5.737496], [5.16229, 8.037336, 3.526715], [3.644477, 7.270799, 5.84583], [5.152513, 2.982736, 3.5056], [5.257368, 9.73182, 5.850105], [6.65659, 5.486916, 3.502733], [5.19093, 4.739137, 5.824083], [8.069507, 8.028043, 3.524044], [6.587079, 7.105664, 5.842582], [1.187914, 5.883676, 19.805427], [6.852117, 8.249996, 17.506863], [4.00826, 4.930708, 19.802612], [2.271343, 4.645324, 17.484077], [0.864103, 8.848567, 19.831449], [6.462654, 11.196822, 17.506618], [3.422934, 7.851151, 19.801925], [1.804136, 7.528878, 17.486944], [6.150036, 6.64869, 19.827175], [4.536603, 6.490963, 17.485551], [3.073543, 10.793614, 19.823926], [-0.062819, 2.831692, 17.508059], [5.809677, 9.610839, 19.71884], [4.107738, 9.386911, 17.505388], [1.18703, 5.976793, 15.156475], [6.843214, 8.282229, 12.840503], [3.912207, 4.888755, 15.156302], [2.230226, 4.648986, 12.827987], [8.110665, 11.428146, 15.162122], [6.428339, 11.178031, 12.840684], [3.492051, 7.798444, 15.161759], [1.814521, 7.558761, 12.834696], [6.215722, 6.700261, 15.162282], [4.538192, 6.460579, 12.835219], [1.601905, 3.080992, 15.156294], [-0.080422, 2.830876, 12.834856], [5.800017, 9.610037, 15.168991], [4.118037, 9.370268, 12.840676], [1.178126, 6.009026, 10.490115], [6.842329, 8.375347, 8.191551], [3.922505, 4.872112, 10.49159], [2.220566, 4.648183, 8.278138], [8.093062, 11.42733, 10.488919], [4.9567, 3.465408, 8.173052], [3.493641, 7.768059, 10.511427], [1.880207, 7.610332, 8.169803], [6.226108, 6.730145, 10.510034], [4.607309, 6.407872, 8.195053], [1.567589, 3.0622, 10.49036], [7.16614, 5.410455, 8.165529], [5.7589, 9.613698, 10.512901], [4.021983, 9.328314, 8.194366]]}, "relaxed_by_dft_angstrom": {"symbols": ["Ti", "Ti", "Ti", "Ti", "Ti", "Ti", "Ti", "Ti", "Ti", "Ti", "Ti", "Ti", "Ti", "Ti", "Ti", "Ti", "Ti", "Ti", "Ti", "Ti", "Ti", "Ti", "Ti", "Ti", "Ti", "Ti", "Ti", "Ti", "Ti", "Ti", "Ti", "Ti", "Ti", "Ti", "Ti", "Ti", "Ti", "Ti", "Ti", "Ti", "Ti", "Ti", "Ti", "Ti", "Ti", "Ti", "Ti", "Ti", "Ti", "Ti", "Ti", "Ti", "Ti", "Ti", "Ti", "Ti", "Ti", "Ti", "Ti", "Ti", "Ti", "Ti", "Ti", "Ti", "Ti", "Ti", "Ti", "Ti", "Ti", "Ti", "Ti", "Ti", "Ti", "Ti", "Ti", "Ti", "Ti", "Ti", "Ti", "Ti", "Ti", "Ti", "Ti", "Ti"], "cell": [[7.33775, 2.541871, 0.0], [1.46755, 7.625613, 0.0], [-0.807153, 4.109358, 27.962689]], "positions": [[0.007538, 4.531087, 22.194856], [5.830472, 6.239214, 24.503041], [1.451933, 7.139139, 22.212168], [-0.025719, 6.205534, 24.46635], [2.840224, 9.545436, 22.193443], [1.378052, 8.770845, 24.504069], [2.784829, 4.533236, 22.210653], [2.882158, 11.272352, 24.502992], [4.376082, 6.989799, 22.211891], [2.869798, 6.218972, 24.490351], [5.806058, 9.609981, 22.290383], [4.308313, 8.737464, 24.465899], [7.233891, 12.211301, 22.194242], [5.804477, 11.345759, 24.466899], [-0.050602, 4.526741, 26.825124], [8.080845, 9.732282, 1.171854], [1.408092, 7.073894, 26.839852], [0.749481, 2.105907, 1.159146], [2.868053, 9.599207, 26.83786], [2.221505, 4.652288, 1.194995], [4.342495, 12.149384, 26.834923], [3.684075, 7.195319, 1.170644], [4.346168, 7.063703, 26.826334], [3.687748, 2.109639, 1.162055], [5.808738, 9.606734, 26.801983], [5.16219, 4.659815, 1.159118], [7.280762, 12.153115, 26.837832], [6.622151, 7.185128, 1.157126], [2.199771, 8.019809, 3.493937], [8.022705, 9.727936, 5.802122], [2.225766, 2.913264, 3.530079], [0.796352, 2.047722, 5.802736], [3.72193, 5.521559, 3.531079], [2.224185, 4.649041, 5.706595], [5.160445, 8.040051, 3.506627], [3.654161, 7.269223, 5.785087], [5.148085, 2.986671, 3.493986], [5.245414, 9.725786, 5.786325], [6.652191, 5.488178, 3.492909], [5.190019, 4.713587, 5.803535], [8.055962, 8.053489, 3.530628], [6.578311, 7.119883, 5.78481], [1.196551, 5.907739, 19.784879], [6.871194, 8.244237, 17.512423], [3.976363, 4.930169, 19.78408], [2.26679, 4.645786, 17.474254], [0.855242, 8.858607, 19.767669], [6.449977, 11.221532, 17.511423], [3.433357, 7.825809, 19.783466], [1.798564, 7.526868, 17.47533], [6.159613, 6.646559, 19.766432], [4.530526, 6.489388, 17.475281], [3.060123, 10.783664, 19.766154], [-0.06554, 2.829856, 17.487971], [5.804268, 9.610326, 19.68794], [4.085717, 9.368309, 17.511972], [1.190667, 5.967999, 15.140462], [6.839576, 8.291023, 12.856516], [3.911244, 4.893536, 15.140491], [2.229669, 4.650717, 12.820639], [8.1058, 11.425136, 15.143399], [6.421177, 11.177827, 12.858508], [3.485732, 7.800195, 15.153199], [1.815423, 7.554941, 12.844989], [6.21482, 6.704081, 15.151989], [4.544511, 6.458828, 12.843779], [1.609066, 3.081195, 15.13847], [-0.075557, 2.833887, 12.853579], [5.800575, 9.608305, 15.176339], [4.118999, 9.365486, 12.856487], [1.159049, 6.014785, 10.484555], [6.833692, 8.351283, 8.212099], [3.944527, 4.890713, 10.485006], [2.225975, 4.648697, 8.309038], [8.095783, 11.429166, 10.509007], [4.970121, 3.475358, 8.230824], [3.499718, 7.769634, 10.521697], [1.87063, 7.612464, 8.230546], [6.23168, 6.732154, 10.521648], [4.596886, 6.433213, 8.213512], [1.580266, 3.03749, 10.485555], [7.175001, 5.400415, 8.229309], [5.763454, 9.613237, 10.522724], [4.05388, 9.328853, 8.212898]]}}, {"cell": "Σ7(0001) twist boundary with one Mn", "site": "in place of one Ti, 0.1 Å from site 3, with like sites only 2.95 Å apart, 12 neighbours at 2.70–3.14 Å and the next at 3.89, +3.6 µB", "energy_from_the_grain_eV": -0.153, "dft_version": "0.2.0", "k_mesh": [5, 5, 1], "energy_eV": -211764.03093915855, "stress_GPa": [[0.5279, 0.0052, 0.0252], [0.0052, 0.6055, -0.1026], [0.0252, -0.1026, 0.0247]], "total_site_moment_bohr_magnetons": 1.99, "start_made_by": "relaxation in the learned potential PET-MAD", "start_angstrom": {"symbols": ["Ti", "Ti", "Ti", "Ti", "Ti", "Ti", "Ti", "Ti", "Ti", "Ti", "Ti", "Ti", "Ti", "Ti", "Ti", "Ti", "Ti", "Ti", "Ti", "Ti", "Ti", "Ti", "Ti", "Ti", "Ti", "Ti", "Ti", "Ti", "Ti", "Ti", "Ti", "Ti", "Ti", "Ti", "Ti", "Ti", "Ti", "Ti", "Ti", "Ti", "Ti", "Ti", "Ti", "Ti", "Ti", "Ti", "Ti", "Ti", "Ti", "Ti", "Ti", "Ti", "Ti", "Ti", "Ti", "Ti", "Ti", "Ti", "Ti", "Ti", "Ti", "Ti", "Ti", "Ti", "Ti", "Ti", "Ti", "Ti", "Ti", "Ti", "Ti", "Mn", "Ti", "Ti", "Ti", "Ti", "Ti", "Ti", "Ti", "Ti", "Ti", "Ti", "Ti", "Ti"], "cell": [[7.33775, 2.541871, 0.0], [1.46755, 7.625613, 0.0], [-0.807153, 4.109358, 27.962689]], "positions": [[-0.010005, 4.469933, 22.184574], [5.801727, 6.181891, 24.507397], [1.443946, 7.101802, 22.223088], [-0.039422, 6.136745, 24.472648], [2.822733, 9.515058, 22.192532], [1.356992, 8.71035, 24.519662], [2.789897, 4.471959, 22.255639], [2.853568, 11.212284, 24.525887], [4.353097, 6.943694, 22.179844], [2.853671, 6.16118, 24.505428], [5.792016, 9.545294, 22.298641], [4.286413, 8.675448, 24.481832], [7.194605, 12.159416, 22.226992], [5.783995, 11.267544, 24.493636], [-0.073967, 4.437764, 26.845207], [8.053039, 9.622131, 1.204353], [1.38586, 6.984859, 26.857768], [0.717823, 2.000936, 1.186524], [2.853069, 9.515206, 26.858866], [2.19896, 4.548104, 1.212998], [4.321792, 12.066651, 26.865428], [3.662481, 7.094552, 1.199342], [4.32335, 6.983154, 26.84839], [3.671686, 2.010303, 1.192512], [5.789763, 9.519065, 26.829281], [5.150873, 4.555629, 1.200766], [7.25851, 12.070127, 26.859163], [6.602797, 7.075732, 1.202477], [2.162534, 7.897711, 3.512037], [8.054759, 9.546909, 5.91288], [2.199143, 2.759362, 3.546855], [0.742951, 1.907148, 5.824399], [3.702162, 5.357333, 3.553927], [2.142839, 4.466365, 5.702723], [5.156811, 7.921253, 3.545967], [3.638934, 7.063719, 5.736777], [5.147674, 2.87097, 3.560817], [5.202619, 9.60777, 5.783075], [6.620389, 5.396118, 3.571959], [5.174378, 4.608572, 5.908155], [8.038665, 7.933609, 3.553732], [6.545193, 7.108102, 5.991582], [1.16791, 5.980868, 19.75715], [6.847725, 8.352362, 17.494895], [3.940399, 5.021784, 19.801179], [2.24373, 4.742655, 17.467756], [0.85766, 8.94472, 19.783106], [6.434257, 11.335975, 17.50874], [3.428585, 7.909936, 19.765394], [1.774434, 7.627825, 17.467456], [6.143041, 6.744123, 19.721061], [4.504691, 6.58688, 17.453974], [3.044191, 10.848005, 19.782103], [-0.07767, 2.925538, 17.479382], [5.790199, 9.711145, 19.683027], [4.073119, 9.471822, 17.494826], [1.178657, 6.087044, 15.102164], [6.84016, 8.420682, 12.818416], [3.886175, 5.018474, 15.120891], [2.230994, 4.818734, 12.756429], [8.091956, 11.550083, 15.130407], [6.402198, 11.326058, 12.84249], [3.465063, 7.928804, 15.132578], [1.788455, 7.669837, 12.818635], [6.197502, 6.823883, 15.131746], [4.555436, 6.584941, 12.815761], [1.600202, 3.216414, 15.111394], [-0.078993, 2.982176, 12.838337], [5.786293, 9.730223, 15.16668], [4.088106, 9.501522, 12.842012], [1.027333, 6.201619, 10.255294], [7.223453, 8.145517, 8.192414], [4.000964, 5.015978, 10.444041], [2.420136, 4.715823, 8.235157], [8.130893, 11.598905, 10.530453], [5.262327, 3.100744, 8.286281], [3.454011, 7.851947, 10.534805], [2.090407, 7.691472, 8.178365], [6.214137, 6.94471, 10.461358], [4.747343, 6.52931, 8.195317], [1.595668, 3.220434, 10.453505], [7.352604, 5.503783, 8.26869], [5.765026, 9.733391, 10.584524], [4.245804, 9.346718, 8.311009]]}, "relaxed_by_dft_angstrom": {"symbols": ["Ti", "Ti", "Ti", "Ti", "Ti", "Ti", "Ti", "Ti", "Ti", "Ti", "Ti", "Ti", "Ti", "Ti", "Ti", "Ti", "Ti", "Ti", "Ti", "Ti", "Ti", "Ti", "Ti", "Ti", "Ti", "Ti", "Ti", "Ti", "Ti", "Ti", "Ti", "Ti", "Ti", "Ti", "Ti", "Ti", "Ti", "Ti", "Ti", "Ti", "Ti", "Ti", "Ti", "Ti", "Ti", "Ti", "Ti", "Ti", "Ti", "Ti", "Ti", "Ti", "Ti", "Ti", "Ti", "Ti", "Ti", "Ti", "Ti", "Ti", "Ti", "Ti", "Ti", "Ti", "Ti", "Ti", "Ti", "Ti", "Ti", "Ti", "Ti", "Mn", "Ti", "Ti", "Ti", "Ti", "Ti", "Ti", "Ti", "Ti", "Ti", "Ti", "Ti", "Ti"], "cell": [[7.33775, 2.541871, 0.0], [1.46755, 7.625613, 0.0], [-0.807153, 4.109358, 27.962689]], "positions": [[-0.008685, 4.475011, 22.193277], [5.80541, 6.181939, 24.501011], [1.438058, 7.091524, 22.231125], [-0.044979, 6.146208, 24.473348], [2.82741, 9.509348, 22.190925], [1.366192, 8.713855, 24.511706], [2.784859, 4.47759, 22.226988], [2.86019, 11.215066, 24.516689], [4.354331, 6.94245, 22.200088], [2.859696, 6.161924, 24.497224], [5.787681, 9.547919, 22.294158], [4.290213, 8.680309, 24.478467], [7.206082, 12.149369, 22.212757], [5.785092, 11.273347, 24.483023], [-0.076203, 4.452293, 26.830848], [8.057275, 9.647022, 1.180795], [1.387552, 7.000484, 26.842688], [0.722381, 2.03421, 1.169828], [2.850838, 9.531999, 26.848809], [2.192084, 4.566645, 1.193177], [4.31857, 12.080159, 26.845331], [3.660807, 7.12751, 1.182323], [4.324082, 6.995976, 26.836813], [3.665276, 2.03335, 1.181181], [5.786078, 9.536167, 26.817281], [5.149744, 4.57911, 1.174888], [7.257043, 12.083447, 26.844896], [6.598361, 7.109648, 1.17734], [2.163556, 7.963031, 3.488615], [8.017597, 9.653303, 5.798674], [2.207835, 2.810003, 3.531657], [0.773884, 1.988196, 5.868274], [3.68831, 5.423285, 3.5108], [2.239039, 4.532808, 5.700792], [5.171096, 7.955756, 3.52989], [3.600397, 7.151687, 5.733082], [5.121694, 2.896771, 3.514714], [5.228912, 9.638827, 5.820574], [6.640031, 5.43049, 3.523253], [5.176406, 4.669095, 5.796887], [8.047165, 7.966635, 3.551916], [6.579918, 7.071885, 5.891925], [1.201825, 5.965669, 19.783401], [6.879403, 8.318225, 17.511026], [3.974291, 4.988422, 19.805531], [2.279586, 4.710603, 17.480954], [0.867615, 8.920134, 19.77324], [6.465826, 11.28718, 17.511598], [3.456033, 7.890049, 19.775799], [1.814975, 7.60013, 17.482552], [6.169403, 6.714421, 19.753653], [4.544657, 6.550585, 17.469529], [3.069768, 10.827089, 19.780196], [-0.044534, 2.894454, 17.491109], [5.814423, 9.681846, 19.695279], [4.109461, 9.438419, 17.506128], [1.209711, 6.043228, 15.150221], [6.869645, 8.362678, 12.827128], [3.935108, 4.964884, 15.148877], [2.269205, 4.743415, 12.829069], [8.125635, 11.503213, 15.142625], [6.434464, 11.249971, 12.851053], [3.505231, 7.868994, 15.152567], [1.830572, 7.631389, 12.841303], [6.235662, 6.781429, 15.150608], [4.576428, 6.531081, 12.832383], [1.631567, 3.153822, 15.139231], [-0.056633, 2.923703, 12.84992], [5.8237, 9.682807, 15.173397], [4.149458, 9.428834, 12.857361], [1.180644, 6.057586, 10.507648], [6.912858, 8.441275, 8.191199], [3.985721, 4.973418, 10.466898], [2.2454, 4.702848, 8.299164], [8.127975, 11.509269, 10.522111], [5.015296, 3.543658, 8.220414], [3.494463, 7.830723, 10.529878], [1.866679, 7.680678, 8.194394], [6.241606, 6.849334, 10.501927], [4.606249, 6.548047, 8.170263], [1.647202, 3.117922, 10.52985], [7.251142, 5.470889, 8.281743], [5.813477, 9.677917, 10.529064], [4.070428, 9.388729, 8.246632]]}}, {"cell": "Σ7(0001) twist boundary with one Mn", "site": "in place of one Ti, 0.1 Å from site 2, with like sites only 2.93 Å apart, 12 neighbours at 2.66–3.23 Å and the next at 3.80, +3.6 µB", "energy_from_the_grain_eV": -0.132, "dft_version": "0.2.0", "k_mesh": [5, 5, 1], "energy_eV": -211764.01020233135, "stress_GPa": [[0.4892, -0.0297, 0.0199], [-0.0297, 0.6399, 0.1956], [0.0199, 0.1956, 0.0365]], "total_site_moment_bohr_magnetons": 2.1, "start_made_by": "relaxation in the learned potential PET-MAD", "start_angstrom": {"symbols": ["Ti", "Ti", "Ti", "Ti", "Ti", "Ti", "Ti", "Ti", "Ti", "Ti", "Ti", "Ti", "Ti", "Ti", "Ti", "Ti", "Ti", "Ti", "Ti", "Ti", "Ti", "Ti", "Ti", "Ti", "Ti", "Ti", "Ti", "Ti", "Ti", "Ti", "Ti", "Ti", "Ti", "Ti", "Ti", "Ti", "Ti", "Ti", "Ti", "Ti", "Ti", "Ti", "Ti", "Ti", "Ti", "Ti", "Ti", "Ti", "Ti", "Ti", "Ti", "Ti", "Ti", "Ti", "Ti", "Ti", "Ti", "Ti", "Ti", "Ti", "Ti", "Ti", "Ti", "Ti", "Ti", "Ti", "Ti", "Ti", "Ti", "Ti", "Ti", "Ti", "Ti", "Ti", "Ti", "Mn", "Ti", "Ti", "Ti", "Ti", "Ti", "Ti", "Ti", "Ti"], "cell": [[7.33775, 2.541871, 0.0], [1.46755, 7.625613, 0.0], [-0.807153, 4.109358, 27.962689]], "positions": [[0.032305, 4.474022, 22.174064], [5.880486, 6.194813, 24.509942], [1.512619, 7.116633, 22.190343], [0.044898, 6.150965, 24.471651], [2.898531, 9.517199, 22.218087], [1.43538, 8.721219, 24.513866], [2.832662, 4.479874, 22.268196], [2.930268, 11.225122, 24.534056], [4.400298, 6.968571, 22.194044], [2.928516, 6.177521, 24.506172], [5.865703, 9.559045, 22.297517], [4.375475, 8.693103, 24.491279], [7.258802, 12.178953, 22.225847], [5.863821, 11.287378, 24.489591], [0.032524, 4.460773, 26.845078], [8.17854, 9.655713, 1.186029], [1.487941, 7.008507, 26.854526], [0.857054, 2.029989, 1.19271], [2.957236, 9.532634, 26.867459], [2.347172, 4.580861, 1.225873], [4.426916, 12.083385, 26.865925], [3.796546, 7.103696, 1.217677], [4.42581, 6.997599, 26.851048], [3.790833, 2.026054, 1.198148], [5.894737, 9.53478, 26.827334], [5.267858, 4.574969, 1.219933], [7.366909, 12.088966, 26.862211], [6.728204, 7.097461, 1.183743], [2.340577, 7.905742, 3.511868], [8.163553, 9.555879, 5.712872], [2.350244, 2.828838, 3.54839], [0.98359, 1.970015, 5.817496], [3.89544, 5.427742, 3.622611], [2.387138, 4.549073, 5.754856], [5.269915, 7.984517, 3.559985], [3.822742, 7.187986, 5.870153], [5.260189, 2.885787, 3.550683], [5.406234, 9.693223, 5.939456], [6.747118, 5.363629, 3.522905], [5.429164, 4.468603, 6.105021], [8.210312, 7.924905, 3.529982], [6.711209, 7.013332, 5.729019], [1.094393, 5.982435, 19.746875], [6.762636, 8.355715, 17.487211], [3.89347, 5.027651, 19.797287], [2.1609, 4.735742, 17.475479], [0.791526, 8.940083, 19.748653], [6.350352, 11.325627, 17.505092], [3.369576, 7.88681, 19.786544], [1.70065, 7.626038, 17.455559], [6.099777, 6.759971, 19.718936], [4.427459, 6.581619, 17.456291], [2.981642, 10.858023, 19.806428], [-0.161676, 2.922668, 17.474673], [5.712963, 9.710105, 19.680567], [3.985173, 9.464959, 17.500421], [1.073681, 6.096701, 15.107228], [6.699736, 8.434588, 12.809804], [3.785382, 5.000562, 15.143361], [2.050461, 4.782811, 12.814461], [7.98103, 11.53841, 15.107498], [6.291466, 11.28117, 12.820659], [3.358683, 7.925287, 15.131385], [1.681575, 7.687755, 12.769681], [6.109051, 6.820797, 15.122072], [4.405728, 6.594131, 12.865134], [1.487845, 3.190506, 15.126978], [-0.224469, 2.931269, 12.816884], [5.674699, 9.717592, 15.138609], [4.013792, 9.482142, 12.815213], [1.021933, 6.108368, 10.414917], [6.789229, 8.300863, 8.151347], [3.7981, 5.016986, 10.623905], [2.468475, 4.422658, 8.365673], [7.856542, 11.613637, 10.339597], [4.998996, 3.284831, 8.257062], [3.362941, 7.865707, 10.5034], [1.704723, 7.671674, 8.139044], [6.092517, 6.876031, 10.521933], [4.633047, 6.211241, 8.326574], [1.440329, 3.120062, 10.511947], [7.306485, 5.468965, 8.196891], [5.640063, 9.855927, 10.306876], [3.996543, 9.187386, 8.209132]]}, "relaxed_by_dft_angstrom": {"symbols": ["Ti", "Ti", "Ti", "Ti", "Ti", "Ti", "Ti", "Ti", "Ti", "Ti", "Ti", "Ti", "Ti", "Ti", "Ti", "Ti", "Ti", "Ti", "Ti", "Ti", "Ti", "Ti", "Ti", "Ti", "Ti", "Ti", "Ti", "Ti", "Ti", "Ti", "Ti", "Ti", "Ti", "Ti", "Ti", "Ti", "Ti", "Ti", "Ti", "Ti", "Ti", "Ti", "Ti", "Ti", "Ti", "Ti", "Ti", "Ti", "Ti", "Ti", "Ti", "Ti", "Ti", "Ti", "Ti", "Ti", "Ti", "Ti", "Ti", "Ti", "Ti", "Ti", "Ti", "Ti", "Ti", "Ti", "Ti", "Ti", "Ti", "Ti", "Ti", "Ti", "Ti", "Ti", "Ti", "Mn", "Ti", "Ti", "Ti", "Ti", "Ti", "Ti", "Ti", "Ti"], "cell": [[7.33775, 2.541871, 0.0], [1.46755, 7.625613, 0.0], [-0.807153, 4.109358, 27.962689]], "positions": [[0.057336, 4.485945, 22.173082], [5.897582, 6.198803, 24.504087], [1.519867, 7.101059, 22.208456], [0.043966, 6.162521, 24.474282], [2.920661, 9.512403, 22.224179], [1.449691, 8.723245, 24.505687], [2.8524, 4.486716, 22.23661], [2.941535, 11.240537, 24.521855], [4.427672, 6.971786, 22.210071], [2.942069, 6.191174, 24.497186], [5.881073, 9.562327, 22.29456], [4.39129, 8.702086, 24.485388], [7.296159, 12.172056, 22.205113], [5.871854, 11.296296, 24.475836], [0.011435, 4.489263, 26.832026], [8.147078, 9.70515, 1.182858], [1.476575, 7.032571, 26.845241], [0.815396, 2.079081, 1.169048], [2.939501, 9.562748, 26.848283], [2.286469, 4.628444, 1.194034], [4.407846, 12.113782, 26.842363], [3.753674, 7.168486, 1.185106], [4.416271, 7.025584, 26.838811], [3.759939, 2.081127, 1.181739], [5.881465, 9.56975, 26.818571], [5.224583, 4.62495, 1.175772], [7.348118, 12.118987, 26.840453], [6.682507, 7.157645, 1.171233], [2.267112, 7.999615, 3.507297], [8.086245, 9.734628, 5.812082], [2.299751, 2.918137, 3.515976], [0.89181, 2.074824, 5.780876], [3.779746, 5.506906, 3.536928], [2.268599, 4.663952, 5.714122], [5.212664, 8.031688, 3.530225], [3.712781, 7.271763, 5.813476], [5.220271, 2.969601, 3.52304], [5.29568, 9.752637, 5.838933], [6.709827, 5.4868, 3.496165], [5.274284, 4.701275, 5.852466], [8.116667, 8.031931, 3.531265], [6.637295, 7.139288, 5.824746], [1.106568, 5.956664, 19.767343], [6.789454, 8.306447, 17.501026], [3.903324, 4.981274, 19.79156], [2.189233, 4.685386, 17.48708], [0.787522, 8.89906, 19.752972], [6.377278, 11.263275, 17.512197], [3.379125, 7.858848, 19.802056], [1.739072, 7.578388, 17.474641], [6.109637, 6.711147, 19.754664], [4.458098, 6.532436, 17.469268], [2.991192, 10.822846, 19.796047], [-0.126534, 2.882552, 17.490755], [5.726078, 9.661957, 19.69636], [4.018736, 9.415973, 17.512661], [1.128785, 6.011213, 15.146635], [6.776158, 8.312216, 12.86861], [3.845062, 4.930744, 15.146986], [2.16629, 4.664563, 12.83254], [8.03696, 11.462328, 15.150543], [6.365457, 11.207123, 12.821743], [3.422893, 7.841783, 15.152534], [1.750794, 7.597714, 12.833803], [6.142692, 6.740161, 15.14803], [4.46426, 6.482154, 12.831807], [1.536347, 3.115836, 15.145684], [-0.144189, 2.857718, 12.844308], [5.728889, 9.657359, 15.17457], [4.06153, 9.390453, 12.848345], [1.129347, 6.001766, 10.530317], [6.816154, 8.35027, 8.247442], [3.864296, 4.865889, 10.498537], [2.161243, 4.614603, 8.302577], [7.996335, 11.445993, 10.493592], [4.903371, 3.480297, 8.185909], [3.442994, 7.782905, 10.511111], [1.827708, 7.588515, 8.224393], [6.171699, 6.744223, 10.526686], [4.58825, 6.373729, 8.226231], [1.498237, 3.036312, 10.506688], [7.154335, 5.405588, 8.178192], [5.724389, 9.638385, 10.546721], [4.03708, 9.34092, 8.202231]]}}, {"cell": "Σ7(0001) twist boundary with one Mn", "site": "in place of one Ti, 0.2 Å from site 3, with like sites only 2.95 Å apart, 12 neighbours at 2.73–3.18 Å and the next at 3.81, +3.7 µB", "energy_from_the_grain_eV": -0.104, "dft_version": "0.2.0", "k_mesh": [5, 5, 1], "energy_eV": -211763.98242231668, "stress_GPa": [[0.6374, -0.0123, 0.0559], [-0.0123, 0.5841, -0.0217], [0.0559, -0.0217, -0.0504]], "total_site_moment_bohr_magnetons": 1.14, "start_made_by": "relaxation in the learned potential PET-MAD", "start_angstrom": {"symbols": ["Ti", "Ti", "Ti", "Ti", "Ti", "Ti", "Ti", "Ti", "Ti", "Ti", "Ti", "Ti", "Ti", "Ti", "Ti", "Ti", "Ti", "Ti", "Ti", "Ti", "Ti", "Ti", "Ti", "Ti", "Ti", "Ti", "Ti", "Ti", "Ti", "Ti", "Ti", "Mn", "Ti", "Ti", "Ti", "Ti", "Ti", "Ti", "Ti", "Ti", "Ti", "Ti", "Ti", "Ti", "Ti", "Ti", "Ti", "Ti", "Ti", "Ti", "Ti", "Ti", "Ti", "Ti", "Ti", "Ti", "Ti", "Ti", "Ti", "Ti", "Ti", "Ti", "Ti", "Ti", "Ti", "Ti", "Ti", "Ti", "Ti", "Ti", "Ti", "Ti", "Ti", "Ti", "Ti", "Ti", "Ti", "Ti", "Ti", "Ti", "Ti", "Ti", "Ti", "Ti"], "cell": [[7.33775, 2.541871, 0.0], [1.46755, 7.625613, 0.0], [-0.807153, 4.109358, 27.962689]], "positions": [[0.07581, 4.434615, 22.180821], [5.949456, 6.152529, 24.524319], [1.563838, 7.07772, 22.18587], [0.11299, 6.115105, 24.482756], [2.965044, 9.470842, 22.242256], [1.503346, 8.680118, 24.52283], [2.878933, 4.441482, 22.276485], [3.000844, 11.186643, 24.542285], [4.449503, 6.941946, 22.218023], [2.990725, 6.142751, 24.514245], [5.928802, 9.525786, 22.304977], [4.45269, 8.657842, 24.503341], [7.326381, 12.146885, 22.231753], [5.934292, 11.260726, 24.492702], [0.111397, 4.431497, 26.842748], [8.2644, 9.607987, 1.195307], [1.571828, 6.976674, 26.880008], [0.956665, 2.015291, 1.204759], [3.035481, 9.485656, 26.882146], [2.46218, 4.530331, 1.286496], [4.515212, 12.049739, 26.868311], [3.892427, 7.066963, 1.199742], [4.513112, 6.958398, 26.860464], [3.861232, 2.006844, 1.199132], [5.975969, 9.508675, 26.832654], [5.378557, 4.574432, 1.208277], [7.466049, 12.048541, 26.883836], [6.842117, 7.072759, 1.191469], [2.423661, 7.933589, 3.42334], [8.369637, 9.7482, 5.687802], [2.402023, 2.677253, 3.751683], [1.019609, 2.496912, 5.850963], [3.992175, 5.468702, 3.617913], [2.626197, 4.632726, 5.854798], [5.448713, 7.940356, 3.505788], [3.777034, 7.790892, 5.688531], [5.311476, 2.880694, 3.492965], [5.60545, 9.776817, 5.855495], [6.925658, 5.31701, 3.57106], [5.546881, 4.663513, 5.815821], [8.346988, 7.888621, 3.594047], [6.931768, 7.138956, 5.793531], [1.065853, 5.924766, 19.753375], [6.724197, 8.300802, 17.492922], [3.877889, 4.972541, 19.792153], [2.131448, 4.671775, 17.486899], [0.764141, 8.874522, 19.737319], [6.314709, 11.266546, 17.511918], [3.354861, 7.817435, 19.806032], [1.670967, 7.562286, 17.462981], [6.092995, 6.704937, 19.735359], [4.395423, 6.520908, 17.462039], [2.96254, 10.802862, 19.823326], [-0.193768, 2.869912, 17.485938], [5.682292, 9.649043, 19.689513], [3.943443, 9.40019, 17.509202], [1.017685, 6.020291, 15.123005], [6.62048, 8.355377, 12.842996], [3.740606, 4.952945, 15.126484], [2.021319, 4.713345, 12.818626], [7.934837, 11.47522, 15.129093], [6.213488, 11.257724, 12.839475], [3.316831, 7.85407, 15.13275], [1.614798, 7.622489, 12.819428], [6.038742, 6.758377, 15.127699], [4.330439, 6.537511, 12.799602], [1.436635, 3.133172, 15.136196], [-0.286054, 2.911037, 12.835707], [5.622229, 9.671633, 15.159093], [3.89672, 9.432031, 12.823393], [0.890999, 6.110945, 10.481341], [6.494816, 8.385126, 8.256478], [3.654581, 5.013644, 10.451532], [1.80727, 4.757083, 8.300922], [7.872476, 11.515061, 10.496536], [4.710222, 3.651846, 8.273869], [3.299061, 7.87172, 10.422196], [1.602007, 7.688068, 8.253898], [5.969202, 6.760208, 10.451991], [4.345666, 6.436313, 8.057466], [1.350334, 3.12229, 10.476341], [7.048038, 5.411345, 8.122405], [5.518927, 9.703658, 10.529001], [3.886877, 9.560626, 8.056648]]}, "relaxed_by_dft_angstrom": {"symbols": ["Ti", "Ti", "Ti", "Ti", "Ti", "Ti", "Ti", "Ti", "Ti", "Ti", "Ti", "Ti", "Ti", "Ti", "Ti", "Ti", "Ti", "Ti", "Ti", "Ti", "Ti", "Ti", "Ti", "Ti", "Ti", "Ti", "Ti", "Ti", "Ti", "Ti", "Ti", "Mn", "Ti", "Ti", "Ti", "Ti", "Ti", "Ti", "Ti", "Ti", "Ti", "Ti", "Ti", "Ti", "Ti", "Ti", "Ti", "Ti", "Ti", "Ti", "Ti", "Ti", "Ti", "Ti", "Ti", "Ti", "Ti", "Ti", "Ti", "Ti", "Ti", "Ti", "Ti", "Ti", "Ti", "Ti", "Ti", "Ti", "Ti", "Ti", "Ti", "Ti", "Ti", "Ti", "Ti", "Ti", "Ti", "Ti", "Ti", "Ti", "Ti", "Ti", "Ti", "Ti"], "cell": [[7.33775, 2.541871, 0.0], [1.46755, 7.625613, 0.0], [-0.807153, 4.109358, 27.962689]], "positions": [[0.117939, 4.491628, 22.165741], [5.978381, 6.203762, 24.504815], [1.589919, 7.106392, 22.193303], [0.121492, 6.176138, 24.478088], [3.016725, 9.515025, 22.243842], [1.535956, 8.728319, 24.502054], [2.937105, 4.502926, 22.26226], [3.020316, 11.257413, 24.518827], [4.486616, 7.001499, 22.230029], [3.015777, 6.201737, 24.499468], [5.963473, 9.568654, 22.292807], [4.485651, 8.715741, 24.498067], [7.392369, 12.177938, 22.220005], [5.955876, 11.304797, 24.469866], [0.097041, 4.503211, 26.832275], [8.239599, 9.721267, 1.182815], [1.565877, 7.035709, 26.841871], [0.914002, 2.083452, 1.202309], [3.030438, 9.574951, 26.845228], [2.39945, 4.616294, 1.185813], [4.498847, 12.11743, 26.85086], [3.833075, 7.16142, 1.188867], [4.502358, 7.032662, 26.841615], [3.837473, 2.078086, 1.185635], [5.980877, 9.580904, 26.823285], [5.321696, 4.634694, 1.175829], [7.439862, 12.131653, 26.844554], [6.781878, 7.150777, 1.169825], [2.379089, 8.021879, 3.513034], [8.131872, 9.68943, 5.74967], [2.347023, 2.915055, 3.53784], [0.958769, 2.027598, 5.845676], [3.892573, 5.494688, 3.547569], [2.381763, 4.647558, 5.717196], [5.318979, 8.022871, 3.512526], [3.812185, 7.256888, 5.812124], [5.259298, 2.952982, 3.50387], [5.343594, 9.683853, 5.852586], [6.804002, 5.420601, 3.498319], [5.341425, 4.632371, 5.848955], [8.253498, 8.041728, 3.482404], [6.813034, 7.104253, 5.729521], [1.02646, 5.945994, 19.749975], [6.705386, 8.288285, 17.492431], [3.822686, 4.959473, 19.770838], [2.10805, 4.663881, 17.489878], [0.707565, 8.885216, 19.728359], [6.295648, 11.239674, 17.520802], [3.318499, 7.830217, 19.826754], [1.66608, 7.558003, 17.474121], [6.065962, 6.69959, 19.759292], [4.381886, 6.509694, 17.485477], [2.925789, 10.806429, 19.800806], [-0.202527, 2.866009, 17.492225], [5.646855, 9.630081, 19.696927], [3.938397, 9.391958, 17.515489], [1.033353, 5.998, 15.142006], [6.681378, 8.304362, 12.854635], [3.755443, 4.922732, 15.143157], [2.063294, 4.678513, 12.83959], [7.951953, 11.447314, 15.144857], [6.271492, 11.201759, 12.863116], [3.335945, 7.824773, 15.157739], [1.653775, 7.582957, 12.839661], [6.055012, 6.726034, 15.148285], [4.391564, 6.494219, 12.845138], [1.449551, 3.10296, 15.146491], [-0.233671, 2.85959, 12.846941], [5.633995, 9.64006, 15.168294], [3.955765, 9.400307, 12.856799], [0.999548, 6.056578, 10.488102], [6.693027, 8.355798, 8.159108], [3.762916, 4.913297, 10.512751], [2.06762, 4.715538, 8.314462], [7.963749, 11.482847, 10.491529], [4.770527, 3.537313, 8.284332], [3.334897, 7.804128, 10.514275], [1.718836, 7.659638, 8.221699], [6.094624, 6.744967, 10.493378], [4.466807, 6.440139, 8.264695], [1.431477, 3.085211, 10.484538], [7.082634, 5.418284, 8.140766], [5.627918, 9.616345, 10.54411], [3.945434, 9.3703, 8.239824]]}}, {"cell": "Σ7(0001) twist boundary with one Mn", "site": "interstitial, 6 neighbours at 2.33–2.34 Å and the next at 3.36", "energy_from_the_grain_eV": 0.62, "dft_version": "0.2.0", "k_mesh": [5, 5, 1], "energy_eV": -214267.60697342263, "stress_GPa": [[-0.5754, 0.0147, 0.0343], [0.0147, -0.5727, -0.0062], [0.0343, -0.0062, -0.9207]], "total_site_moment_bohr_magnetons": -0.0, "start_made_by": "relaxation in the learned potential PET-MAD", "start_angstrom": {"symbols": ["Ti", "Ti", "Ti", "Ti", "Ti", "Ti", "Ti", "Ti", "Ti", "Ti", "Ti", "Ti", "Ti", "Ti", "Ti", "Ti", "Ti", "Ti", "Ti", "Ti", "Ti", "Ti", "Ti", "Ti", "Ti", "Ti", "Ti", "Ti", "Ti", "Ti", "Ti", "Ti", "Ti", "Ti", "Ti", "Ti", "Ti", "Ti", "Ti", "Ti", "Ti", "Ti", "Ti", "Ti", "Ti", "Ti", "Ti", "Ti", "Ti", "Ti", "Ti", "Ti", "Ti", "Ti", "Ti", "Ti", "Ti", "Ti", "Ti", "Ti", "Ti", "Ti", "Ti", "Ti", "Ti", "Ti", "Ti", "Ti", "Ti", "Ti", "Ti", "Ti", "Ti", "Ti", "Ti", "Ti", "Ti", "Ti", "Ti", "Ti", "Ti", "Ti", "Ti", "Ti", "Mn"], "cell": [[7.33775, 2.541871, 0.0], [1.46755, 7.625613, 0.0], [-0.807153, 4.109358, 27.962689]], "positions": [[0.118728, 4.550123, 22.17949], [5.8543, 6.238939, 24.585179], [1.204679, 7.210666, 22.367876], [-0.089188, 6.146595, 24.559206], [2.809198, 9.440999, 22.180889], [1.374179, 8.799493, 24.586576], [2.857245, 4.285176, 22.36897], [2.86817, 11.259988, 24.58502], [4.562186, 7.173597, 22.36858], [2.86836, 6.224149, 24.419381], [5.80931, 9.609681, 22.363735], [4.287229, 8.829815, 24.557518], [7.169494, 12.298952, 22.180115], [5.892873, 11.326706, 24.558333], [-0.05393, 4.523444, 26.892431], [8.074383, 9.741443, 1.212377], [1.418933, 7.06205, 26.863365], [0.756742, 2.120345, 1.204225], [2.86418, 9.610423, 26.90628], [2.219731, 4.651588, 1.238119], [4.351455, 12.17168, 26.859044], [3.688823, 7.203633, 1.212145], [4.3264, 7.065336, 26.848573], [3.687061, 2.115633, 1.179999], [5.807889, 9.610631, 26.874309], [5.165609, 4.652639, 1.203902], [7.28982, 12.156105, 26.906091], [6.608617, 7.192946, 1.202163], [2.196532, 8.020549, 3.519694], [8.023673, 9.729, 5.815492], [2.229367, 2.915564, 3.552861], [0.797958, 2.049375, 5.814273], [3.723762, 5.525566, 3.556445], [2.222874, 4.649648, 5.720325], [5.156964, 8.045297, 3.529999], [3.653226, 7.268309, 5.798551], [5.146877, 2.98553, 3.518064], [5.244695, 9.727081, 5.796496], [6.652623, 5.491073, 3.521282], [5.190572, 4.712587, 5.816718], [8.054534, 8.054111, 3.555844], [6.573621, 7.12023, 5.800638], [1.061894, 5.922403, 19.639004], [6.802729, 8.222929, 17.444634], [4.023821, 4.812742, 19.640141], [2.248892, 4.636044, 17.375379], [0.89531, 8.810248, 19.812839], [6.499144, 11.179116, 17.446106], [3.515039, 7.933112, 19.637084], [1.796771, 7.544786, 17.374846], [6.099954, 6.632979, 19.813016], [4.544315, 6.48226, 17.374895], [3.076235, 10.840981, 19.81515], [-0.067924, 2.830771, 17.514894], [5.801473, 9.612086, 19.678382], [4.094208, 9.437203, 17.442138], [1.187135, 5.981455, 15.091628], [6.839388, 8.291156, 12.824555], [3.903814, 4.885977, 15.09159], [2.228088, 4.650863, 12.785883], [8.111837, 11.444337, 15.110703], [6.425357, 11.176852, 12.826404], [3.500878, 7.80127, 15.103952], [1.82013, 7.557368, 12.812418], [6.230408, 6.693398, 15.118133], [4.546972, 6.455667, 12.810389], [1.59341, 3.077922, 15.105814], [-0.073131, 2.832827, 12.821687], [5.802785, 9.611314, 15.137245], [4.121551, 9.368201, 12.823199], [1.162841, 6.015335, 10.468338], [6.840456, 8.348651, 8.20975], [3.948732, 4.890778, 10.46687], [2.232512, 4.647444, 8.300871], [8.098905, 11.42814, 10.491531], [4.977193, 3.469908, 8.224156], [3.504895, 7.769402, 10.503556], [1.876347, 7.609241, 8.228926], [6.236509, 6.732831, 10.5048], [4.604019, 6.432241, 8.205146], [1.583577, 3.037048, 10.467404], [7.179124, 5.399096, 8.224947], [5.766046, 9.61375, 10.504201], [4.058874, 9.326688, 8.206186], [2.865357, 6.230323, 21.069965]]}, "relaxed_by_dft_angstrom": {"symbols": ["Ti", "Ti", "Ti", "Ti", "Ti", "Ti", "Ti", "Ti", "Ti", "Ti", "Ti", "Ti", "Ti", "Ti", "Ti", "Ti", "Ti", "Ti", "Ti", "Ti", "Ti", "Ti", "Ti", "Ti", "Ti", "Ti", "Ti", "Ti", "Ti", "Ti", "Ti", "Ti", "Ti", "Ti", "Ti", "Ti", "Ti", "Ti", "Ti", "Ti", "Ti", "Ti", "Ti", "Ti", "Ti", "Ti", "Ti", "Ti", "Ti", "Ti", "Ti", "Ti", "Ti", "Ti", "Ti", "Ti", "Ti", "Ti", "Ti", "Ti", "Ti", "Ti", "Ti", "Ti", "Ti", "Ti", "Ti", "Ti", "Ti", "Ti", "Ti", "Ti", "Ti", "Ti", "Ti", "Ti", "Ti", "Ti", "Ti", "Ti", "Ti", "Ti", "Ti", "Ti", "Mn"], "cell": [[7.33775, 2.541871, 0.0], [1.46755, 7.625613, 0.0], [-0.807153, 4.109358, 27.962689]], "positions": [[0.135112, 4.568944, 22.168532], [5.861186, 6.228704, 24.572191], [1.212205, 7.229459, 22.3317], [-0.105236, 6.152344, 24.562863], [2.812381, 9.418223, 22.166683], [1.376636, 8.803045, 24.573146], [2.83068, 4.279897, 22.33085], [2.85851, 11.256313, 24.572439], [4.576459, 7.156579, 22.331445], [2.871329, 6.221477, 24.3872], [5.809114, 9.612192, 22.35445], [4.302419, 8.838428, 24.562537], [7.14007, 12.304716, 22.167957], [5.895568, 11.30642, 24.56302], [-0.061804, 4.522245, 26.88676], [8.071042, 9.740938, 1.198189], [1.423961, 7.060233, 26.840239], [0.764443, 2.12013, 1.201258], [2.869971, 9.616355, 26.899568], [2.219705, 4.643452, 1.222168], [4.351206, 12.172577, 26.836195], [3.692332, 7.203184, 1.197932], [4.326507, 7.062119, 26.826071], [3.687597, 2.113451, 1.169974], [5.809503, 9.610064, 26.880434], [5.164568, 4.642937, 1.200635], [7.294213, 12.146786, 26.899484], [6.602617, 7.194512, 1.198822], [2.195308, 8.022142, 3.513783], [8.022765, 9.729527, 5.813846], [2.229605, 2.917279, 3.547688], [0.797372, 2.050956, 5.817948], [3.722873, 5.526174, 3.547802], [2.22249, 4.652053, 5.718236], [5.155809, 8.045826, 3.528098], [3.652835, 7.271923, 5.795166], [5.145439, 2.984343, 3.513426], [5.245332, 9.727111, 5.794612], [6.652388, 5.491016, 3.520015], [5.187129, 4.715818, 5.817018], [8.055027, 8.052665, 3.548353], [6.573317, 7.122352, 5.798295], [1.047693, 5.909855, 19.6073], [6.737023, 8.223572, 17.45511], [4.050305, 4.801571, 19.606586], [2.228338, 4.630502, 17.400744], [0.909123, 8.81259, 19.859492], [6.534623, 11.120526, 17.455016], [3.506755, 7.954851, 19.603833], [1.79818, 7.570065, 17.400874], [6.090368, 6.62525, 19.857796], [4.566407, 6.465539, 17.399922], [3.074236, 10.855923, 19.8579], [-0.06498, 2.832141, 17.548186], [5.803899, 9.611194, 19.712363], [4.13308, 9.499359, 17.455558], [1.176478, 5.990744, 15.112097], [6.845523, 8.287751, 12.830709], [3.899232, 4.869942, 15.111581], [2.229159, 4.653176, 12.806796], [8.109686, 11.454441, 15.119123], [6.425433, 11.184299, 12.833059], [3.512825, 7.805214, 15.128832], [1.822317, 7.557133, 12.833052], [6.23697, 6.687381, 15.127079], [4.544081, 6.457572, 12.831312], [1.583621, 3.073725, 15.114714], [-0.074262, 2.835505, 12.824045], [5.802403, 9.610573, 15.126657], [4.115099, 9.365467, 12.83236], [1.165118, 6.01501, 10.474537], [6.840429, 8.350484, 8.210856], [3.948979, 4.890457, 10.474856], [2.232464, 4.64802, 8.30482], [8.099575, 11.423664, 10.495662], [4.978433, 3.473819, 8.226791], [3.501929, 7.769478, 10.508936], [1.874534, 7.614388, 8.226348], [6.231034, 6.73443, 10.511602], [4.600647, 6.433095, 8.209229], [1.586424, 3.04146, 10.47774], [7.177883, 5.400467, 8.232498], [5.765827, 9.615271, 10.510208], [4.057257, 9.330985, 8.208879], [2.87149, 6.222037, 21.027243]]}}], "run_times": ["r²SCAN lattice constants in the DFT code (2 atoms): 86 s on 16 vCPUs (Intel Xeon).", "r²SCAN equation of state in the DFT code (2 atoms): 23 s on 16 vCPUs (Intel Xeon).", "vibrations with the learned potential PET-MAD (96 atoms): 45 s on 16 vCPUs (AMD EPYC).", "search for sites, and vibrations, with the learned potential PET-MAD, 4 runs (84 to 112 atoms): 138 to 392 s each on 16 vCPUs (AMD EPYC).", "r²SCAN relaxation, 4 runs (84 to 112 atoms): 31 to 305 s each on 16 vCPUs (AMD EPYC).", "r²SCAN relaxation, 12 runs (84 to 113 atoms): 1,251 to 4,280 s each on 60 vCPUs (AMD EPYC).", "search for the boundary's structure with the learned potential PET-MAD, 3 runs (84 to 112 atoms): 113 to 236 s each on 16 vCPUs (AMD EPYC, Intel Xeon)."]}